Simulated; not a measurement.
{"material": "Sc in Ir at 750 K", "family": "solutes at the grain boundaries of liners, plugs and other chip metals", "design": {"metal": "Ir", "solute": "Sc", "kelvin": 750}, "subject": "A solute's segregation to high-angle grain boundaries of a metal", "method": "The DFT code: r²SCAN with PAW at 420 eV and Gaussian smearing of 0.2 eV, extrapolated to none, with spin where the host is Co, and a starting spin on solutes that may keep one. One solute lies in a crystal of 96 to 128 atoms, or at one of three high-angle boundaries in a periodic bicrystal of 80 to 112. The learned potential PET-OMat (or PET-MAD, for Ti, and for O and F in Co, Mo and W) picks up to four sites at each, and DFT relaxes them. The boundaries' widths, the harmonic vibrations and the thermal expansion come from such a potential. White and Coghlan's isotherm combines the sites. Each energy is corrected, from DFT's stress, for the strain that the cell would release if the grain could swell or the boundary widen. The boundary's stiffness is the potential's.", "check_against_measurements": {"summary": "No usable free energy of one solute was found measured in any of these metals, so the checks are on others. On fourteen pairs in Cu, Ni, Al, Pt and Nb, the change between two solutes was 0.28 eV off, against 0.46 for predicting no change, and on ten in Fe it was 0.55 against 0.35, mostly since P and S were 1.1 and 0.7 eV too strong, with nearly every large change in the right direction. The measured values were about 0.6 of ours, so the error grows with the strength. Four pairs in hcp metals were checked, which is too few for a verdict. Ca and Y in Mg (−0.37 and −0.25 eV) were near the −0.32 and −0.27 that we derived from single boundaries' profiles (Mouhib 2024, whose own value from the peak is about −0.16, and Robson 2016). Co and Cr in Zr were too strong by 1.2 and 0.5 eV, against tracer diffusion's −0.07 and 0 (Corvalán Moya 2007), and the cause is unchecked. In an as-grown Ru film, which needn't be at equilibrium, one impurity that segregates in our calculation wasn't enriched at the boundaries (Wang and co-workers). Nothing checks the deepest site or the added volume, and the clean boundaries' energies, which the reports print, failed a check against hot metals, by threefold in W and Mo.", "properties": {"free energy of segregation to the boundaries": {"bar": "unchecked", "least_change_taken_as_resolved": "0.7 eV"}}, "failed": {"a clean boundary's energy": "an error in a change of 0.60 in the logarithm, against a bar of 0.30 and 0.50 for predicting no change"}}, "limits": "Three ordered boundaries stand for a polycrystal's. The sites fill independently, so solutes neither attract nor repel one another, beyond their own images 5 to 10 Å away. Whether the solute would dissolve or precipitate isn't tested. A site is set aside if the boundary rebuilds around it and stays so without the solute. In the small cell one grain can slide about 1 Å towards a solute. Such sites are kept, and their number is rough. A solute with no preference comes out near −0.05 eV, since the sites that are counted can make several monolayers. The boundaries in Ti, hcp Co and Au include twins or other boundaries of low energy, since some that are more general rebuild in the potential. r²SCAN in the DFT code gives hcp Co a fault of −75 mJ/m², against a measured 27 (Korner 1983), and magnetises Pd, which is held nonmagnetic here. The causes are unchecked. A solute with spin starts from one state in each cell, and no lower one is sought. In test cells of non-magnetic metals, of which only Cu's had a grain boundary, other starts lowered none by more than 0.13 eV, except Co in Au (0.7 eV). At the twist boundaries of Ti and hcp Co, the k-mesh lacks some of the cell's symmetry along its long axis, which the DFT code may warn of. The effect wasn't measured.", "values": [{"property": "volume that one dissolved atom adds", "value": 3.043, "unit": "Å³"}, {"property": "free energy of segregation to the boundaries", "value": -0.555, "unit": "eV"}, {"property": "segregation energy at the deepest site that was calculated", "value": -0.839, "unit": "eV"}], "free_energy_of_segregation_eV_by_kelvin": {"400": -0.602, "500": -0.589, "600": -0.575, "700": -0.562, "800": -0.549, "900": -0.536}, "report": "Ir is fcc here, with a = 3.844 Å and a bulk modulus of 377 GPa.\nIn the grain, Sc (in place of one Ir, 12 neighbours at 2.74 Å and the next at 3.83) changes the volume by +3.04 Å³, or +21% of one Ir atom's. The learned potential PET-OMat relaxed that cell, and r²SCAN relaxed it further.\nThe energy to move one Sc from the grain to each site, without vibrations, so that a negative one attracts it. The learned potential PET-OMat picked and first relaxed these sites, and r²SCAN in the DFT code relaxed them further wherever its forces asked for that. A site's number names a place in that clean boundary, and is the same for every solute in this metal. Its count can take in other sites that are nearly alike.\n  Σ5(210) tilt, clean 1.67 J/m² at 0 K:\n    -0.84 eV, counted as 6.1 sites/nm² (in place of one Ir, 0.0 Å from site 3, 12 neighbours at 2.85–2.90 Å and the next at 3.84)\n    -0.62 eV, counted as 12.1 sites/nm² (in place of one Ir, 0.3 Å from site 4, 11 neighbours at 2.69–3.01 Å and the next at 3.42)\n    -0.31 eV, counted as 6.1 sites/nm² (in place of one Ir, 0.1 Å from site 7, 12 neighbours at 2.63–2.91 Å and the next at 3.67)\n  Σ9(221) tilt, clean 1.33 J/m² at 0 K:\n    -0.36 eV, counted as 9.0 sites/nm² (in place of one Ir, 0.3 Å from site 2, with like sites only 2.72 Å apart, 11 neighbours at 2.55–3.00 Å and the next at 3.52)\n    -0.35 eV, counted as 9.0 sites/nm² (in place of one Ir, 0.1 Å from site 6, with like sites only 2.70 Å apart, 12 neighbours at 2.68–2.82 Å and the next at 3.74)\n    -0.11 eV, counted as 9.0 sites/nm² (in place of one Ir, 0.2 Å from site 4, with like sites only 2.72 Å apart, 11 neighbours at 2.68–2.92 Å and the next at 3.61)\n  Σ5(100) twist, clean 1.35 J/m² at 0 K:\n    -0.69 eV, counted as 5.4 sites/nm² (in place of one Ir, 0.0 Å from site 2, 12 neighbours at 2.79–2.85 Å and the next at 3.80)\n    -0.25 eV, counted as 21.7 sites/nm² (in place of one Ir, 0.1 Å from site 3, with like sites only 2.70 Å apart, 12 neighbours at 2.68–2.84 Å and the next at 3.75)\nTo the three boundaries together, at 750 K and a quarter of a monolayer, the free energy of segregation is -0.56 eV. It would be -0.62 without the vibrations and thermal expansion, which are the learned potential's, on the structures that it relaxed.", "cells": [{"cell": "clean grain", "k_mesh": [6, 6, 6], "energy_eV": -1290461.7079003535, "stress_GPa": [[-0.1337, -0.0, -0.0], [-0.0, -0.1337, 0.0], [-0.0, 0.0, -0.1337]], "total_site_moment_bohr_magnetons": 0.0, "start_made_by": "the ideal lattice", "start_angstrom": {"symbols": ["Ir", "Ir", "Ir", "Ir", "Ir", "Ir", "Ir", "Ir", "Ir", "Ir", "Ir", "Ir", "Ir", "Ir", "Ir", "Ir", "Ir", "Ir", "Ir", "Ir", "Ir", "Ir", "Ir", "Ir", "Ir", "Ir", "Ir", "Ir", "Ir", "Ir", "Ir", "Ir", "Ir", "Ir", "Ir", "Ir", "Ir", "Ir", "Ir", "Ir", "Ir", "Ir", "Ir", "Ir", "Ir", "Ir", "Ir", "Ir", "Ir", "Ir", "Ir", "Ir", "Ir", "Ir", "Ir", "Ir", "Ir", "Ir", "Ir", "Ir", "Ir", "Ir", "Ir", "Ir", "Ir", "Ir", "Ir", "Ir", "Ir", "Ir", "Ir", "Ir", "Ir", "Ir", "Ir", "Ir", "Ir", "Ir", "Ir", "Ir", "Ir", "Ir", "Ir", "Ir", "Ir", "Ir", "Ir", "Ir", "Ir", "Ir", "Ir", "Ir", "Ir", "Ir", "Ir", "Ir", "Ir", "Ir", "Ir", "Ir", "Ir", "Ir", "Ir", "Ir", "Ir", "Ir", "Ir", "Ir"], "cell": [[11.5329, 0.0, 0.0], [0.0, 11.5329, 0.0], [0.0, 0.0, 11.5329]], "positions": [[0.0, 0.0, 0.0], [0.0, 1.92215, 1.92215], [1.92215, 0.0, 1.92215], [1.92215, 1.92215, 0.0], [0.0, 0.0, 3.8443], [0.0, 1.92215, 5.76645], [1.92215, 0.0, 5.76645], [1.92215, 1.92215, 3.8443], [0.0, 0.0, 7.6886], [0.0, 1.92215, 9.61075], [1.92215, 0.0, 9.61075], [1.92215, 1.92215, 7.6886], [0.0, 3.8443, 0.0], [0.0, 5.76645, 1.92215], [1.92215, 3.8443, 1.92215], [1.92215, 5.76645, 0.0], [0.0, 3.8443, 3.8443], [0.0, 5.76645, 5.76645], [1.92215, 3.8443, 5.76645], [1.92215, 5.76645, 3.8443], [0.0, 3.8443, 7.6886], [0.0, 5.76645, 9.61075], [1.92215, 3.8443, 9.61075], [1.92215, 5.76645, 7.6886], [0.0, 7.6886, 0.0], [0.0, 9.61075, 1.92215], [1.92215, 7.6886, 1.92215], [1.92215, 9.61075, 0.0], [0.0, 7.6886, 3.8443], [0.0, 9.61075, 5.76645], [1.92215, 7.6886, 5.76645], [1.92215, 9.61075, 3.8443], [0.0, 7.6886, 7.6886], [0.0, 9.61075, 9.61075], [1.92215, 7.6886, 9.61075], [1.92215, 9.61075, 7.6886], [3.8443, 0.0, 0.0], [3.8443, 1.92215, 1.92215], [5.76645, 0.0, 1.92215], [5.76645, 1.92215, 0.0], [3.8443, 0.0, 3.8443], [3.8443, 1.92215, 5.76645], [5.76645, 0.0, 5.76645], [5.76645, 1.92215, 3.8443], [3.8443, 0.0, 7.6886], [3.8443, 1.92215, 9.61075], [5.76645, 0.0, 9.61075], [5.76645, 1.92215, 7.6886], [3.8443, 3.8443, 0.0], [3.8443, 5.76645, 1.92215], [5.76645, 3.8443, 1.92215], [5.76645, 5.76645, 0.0], [3.8443, 3.8443, 3.8443], [3.8443, 5.76645, 5.76645], [5.76645, 3.8443, 5.76645], [5.76645, 5.76645, 3.8443], [3.8443, 3.8443, 7.6886], [3.8443, 5.76645, 9.61075], [5.76645, 3.8443, 9.61075], [5.76645, 5.76645, 7.6886], [3.8443, 7.6886, 0.0], [3.8443, 9.61075, 1.92215], [5.76645, 7.6886, 1.92215], [5.76645, 9.61075, 0.0], [3.8443, 7.6886, 3.8443], [3.8443, 9.61075, 5.76645], [5.76645, 7.6886, 5.76645], [5.76645, 9.61075, 3.8443], [3.8443, 7.6886, 7.6886], [3.8443, 9.61075, 9.61075], [5.76645, 7.6886, 9.61075], [5.76645, 9.61075, 7.6886], [7.6886, 0.0, 0.0], [7.6886, 1.92215, 1.92215], [9.61075, 0.0, 1.92215], [9.61075, 1.92215, 0.0], [7.6886, 0.0, 3.8443], [7.6886, 1.92215, 5.76645], [9.61075, 0.0, 5.76645], [9.61075, 1.92215, 3.8443], [7.6886, 0.0, 7.6886], [7.6886, 1.92215, 9.61075], [9.61075, 0.0, 9.61075], [9.61075, 1.92215, 7.6886], [7.6886, 3.8443, 0.0], [7.6886, 5.76645, 1.92215], [9.61075, 3.8443, 1.92215], [9.61075, 5.76645, 0.0], [7.6886, 3.8443, 3.8443], [7.6886, 5.76645, 5.76645], [9.61075, 3.8443, 5.76645], [9.61075, 5.76645, 3.8443], [7.6886, 3.8443, 7.6886], [7.6886, 5.76645, 9.61075], [9.61075, 3.8443, 9.61075], [9.61075, 5.76645, 7.6886], [7.6886, 7.6886, 0.0], [7.6886, 9.61075, 1.92215], [9.61075, 7.6886, 1.92215], [9.61075, 9.61075, 0.0], [7.6886, 7.6886, 3.8443], [7.6886, 9.61075, 5.76645], [9.61075, 7.6886, 5.76645], [9.61075, 9.61075, 3.8443], [7.6886, 7.6886, 7.6886], [7.6886, 9.61075, 9.61075], [9.61075, 7.6886, 9.61075], [9.61075, 9.61075, 7.6886]]}, "relaxed_by_dft_angstrom": {"symbols": ["Ir", "Ir", "Ir", "Ir", "Ir", "Ir", "Ir", "Ir", "Ir", "Ir", "Ir", "Ir", "Ir", "Ir", "Ir", "Ir", "Ir", "Ir", "Ir", "Ir", "Ir", "Ir", "Ir", "Ir", "Ir", "Ir", "Ir", "Ir", "Ir", "Ir", "Ir", "Ir", "Ir", "Ir", "Ir", "Ir", "Ir", "Ir", "Ir", "Ir", "Ir", "Ir", "Ir", "Ir", "Ir", "Ir", "Ir", "Ir", "Ir", "Ir", "Ir", "Ir", "Ir", "Ir", "Ir", "Ir", "Ir", "Ir", "Ir", "Ir", "Ir", "Ir", "Ir", "Ir", "Ir", "Ir", "Ir", "Ir", "Ir", "Ir", "Ir", "Ir", "Ir", "Ir", "Ir", "Ir", "Ir", "Ir", "Ir", "Ir", "Ir", "Ir", "Ir", "Ir", "Ir", "Ir", "Ir", "Ir", "Ir", "Ir", "Ir", "Ir", "Ir", "Ir", "Ir", "Ir", "Ir", "Ir", "Ir", "Ir", "Ir", "Ir", "Ir", "Ir", "Ir", "Ir", "Ir", "Ir"], "cell": [[11.5329, 0.0, 0.0], [0.0, 11.5329, 0.0], [0.0, 0.0, 11.5329]], "positions": [[-0.0, -0.0, -0.0], [-0.0, 1.92215, 1.92215], [1.92215, -0.0, 1.92215], [1.92215, 1.92215, -0.0], [-0.0, -0.0, 3.8443], [-0.0, 1.92215, 5.76645], [1.92215, -0.0, 5.76645], [1.92215, 1.92215, 3.8443], [-0.0, -0.0, 7.6886], [-0.0, 1.92215, 9.61075], [1.92215, -0.0, 9.61075], [1.92215, 1.92215, 7.6886], [-0.0, 3.8443, -0.0], [-0.0, 5.76645, 1.92215], [1.92215, 3.8443, 1.92215], [1.92215, 5.76645, -0.0], [-0.0, 3.8443, 3.8443], [-0.0, 5.76645, 5.76645], [1.92215, 3.8443, 5.76645], [1.92215, 5.76645, 3.8443], [-0.0, 3.8443, 7.6886], [-0.0, 5.76645, 9.61075], [1.92215, 3.8443, 9.61075], [1.92215, 5.76645, 7.6886], [-0.0, 7.6886, -0.0], [-0.0, 9.61075, 1.92215], [1.92215, 7.6886, 1.92215], [1.92215, 9.61075, -0.0], [-0.0, 7.6886, 3.8443], [-0.0, 9.61075, 5.76645], [1.92215, 7.6886, 5.76645], [1.92215, 9.61075, 3.8443], [-0.0, 7.6886, 7.6886], [-0.0, 9.61075, 9.61075], [1.92215, 7.6886, 9.61075], [1.92215, 9.61075, 7.6886], [3.8443, -0.0, -0.0], [3.8443, 1.92215, 1.92215], [5.76645, -0.0, 1.92215], [5.76645, 1.92215, -0.0], [3.8443, -0.0, 3.8443], [3.8443, 1.92215, 5.76645], [5.76645, -0.0, 5.76645], [5.76645, 1.92215, 3.8443], [3.8443, -0.0, 7.6886], [3.8443, 1.92215, 9.61075], [5.76645, -0.0, 9.61075], [5.76645, 1.92215, 7.6886], [3.8443, 3.8443, -0.0], [3.8443, 5.76645, 1.92215], [5.76645, 3.8443, 1.92215], [5.76645, 5.76645, -0.0], [3.8443, 3.8443, 3.8443], [3.8443, 5.76645, 5.76645], [5.76645, 3.8443, 5.76645], [5.76645, 5.76645, 3.8443], [3.8443, 3.8443, 7.6886], [3.8443, 5.76645, 9.61075], [5.76645, 3.8443, 9.61075], [5.76645, 5.76645, 7.6886], [3.8443, 7.6886, -0.0], [3.8443, 9.61075, 1.92215], [5.76645, 7.6886, 1.92215], [5.76645, 9.61075, -0.0], [3.8443, 7.6886, 3.8443], [3.8443, 9.61075, 5.76645], [5.76645, 7.6886, 5.76645], [5.76645, 9.61075, 3.8443], [3.8443, 7.6886, 7.6886], [3.8443, 9.61075, 9.61075], [5.76645, 7.6886, 9.61075], [5.76645, 9.61075, 7.6886], [7.6886, -0.0, -0.0], [7.6886, 1.92215, 1.92215], [9.61075, -0.0, 1.92215], [9.61075, 1.92215, -0.0], [7.6886, -0.0, 3.8443], [7.6886, 1.92215, 5.76645], [9.61075, -0.0, 5.76645], [9.61075, 1.92215, 3.8443], [7.6886, -0.0, 7.6886], [7.6886, 1.92215, 9.61075], [9.61075, -0.0, 9.61075], [9.61075, 1.92215, 7.6886], [7.6886, 3.8443, -0.0], [7.6886, 5.76645, 1.92215], [9.61075, 3.8443, 1.92215], [9.61075, 5.76645, -0.0], [7.6886, 3.8443, 3.8443], [7.6886, 5.76645, 5.76645], [9.61075, 3.8443, 5.76645], [9.61075, 5.76645, 3.8443], [7.6886, 3.8443, 7.6886], [7.6886, 5.76645, 9.61075], [9.61075, 3.8443, 9.61075], [9.61075, 5.76645, 7.6886], [7.6886, 7.6886, -0.0], [7.6886, 9.61075, 1.92215], [9.61075, 7.6886, 1.92215], [9.61075, 9.61075, -0.0], [7.6886, 7.6886, 3.8443], [7.6886, 9.61075, 5.76645], [9.61075, 7.6886, 5.76645], [9.61075, 9.61075, 3.8443], [7.6886, 7.6886, 7.6886], [7.6886, 9.61075, 9.61075], [9.61075, 7.6886, 9.61075], [9.61075, 9.61075, 7.6886]]}}, {"cell": "grain with one Sc", "site": "in place of one Ir, 12 neighbours at 2.74 Å and the next at 3.83", "energy_from_the_grain_eV": 0.0, "k_mesh": [6, 6, 6], "energy_eV": -1280655.9897592817, "stress_GPa": [[-0.8823, -0.0, 0.0], [-0.0, -0.8823, -0.0], [0.0, -0.0, -0.8823]], "total_site_moment_bohr_magnetons": 0.0, "start_made_by": "relaxation in the learned potential PET-OMat", "start_angstrom": {"symbols": ["Sc", "Ir", "Ir", "Ir", "Ir", "Ir", "Ir", "Ir", "Ir", "Ir", "Ir", "Ir", "Ir", "Ir", "Ir", "Ir", "Ir", "Ir", "Ir", "Ir", "Ir", "Ir", "Ir", "Ir", "Ir", "Ir", "Ir", "Ir", "Ir", "Ir", "Ir", "Ir", "Ir", "Ir", "Ir", "Ir", "Ir", "Ir", "Ir", "Ir", "Ir", "Ir", "Ir", "Ir", "Ir", "Ir", "Ir", "Ir", "Ir", "Ir", "Ir", "Ir", "Ir", "Ir", "Ir", "Ir", "Ir", "Ir", "Ir", "Ir", "Ir", "Ir", "Ir", "Ir", "Ir", "Ir", "Ir", "Ir", "Ir", "Ir", "Ir", "Ir", "Ir", "Ir", "Ir", "Ir", "Ir", "Ir", "Ir", "Ir", "Ir", "Ir", "Ir", "Ir", "Ir", "Ir", "Ir", "Ir", "Ir", "Ir", "Ir", "Ir", "Ir", "Ir", "Ir", "Ir", "Ir", "Ir", "Ir", "Ir", "Ir", "Ir", "Ir", "Ir", "Ir", "Ir", "Ir", "Ir"], "cell": [[11.5329, 0.0, 0.0], [0.0, 11.5329, 0.0], [0.0, 0.0, 11.5329]], "positions": [[0.001142, 0.002503, 0.005775], [0.001142, 1.941689, 1.944961], [1.940328, 0.002503, 1.944961], [1.940328, 1.941689, 0.005775], [0.001142, 0.002503, 3.832782], [0.001142, 1.924988, 5.772225], [1.923627, 0.002503, 5.772225], [1.923452, 1.924814, 3.850299], [0.001142, 0.002503, 7.711668], [0.001142, 1.941689, 9.599489], [1.940328, 0.002503, 9.599489], [1.923452, 1.924814, 7.694152], [0.001142, 3.829511, 0.005775], [0.001142, 5.768953, 1.92826], [1.923452, 3.847027, 1.928086], [1.923627, 5.768953, 0.005775], [0.001142, 3.865504, 3.868776], [0.001142, 5.768953, 5.772225], [1.928714, 3.846289, 5.772225], [1.928714, 5.768953, 3.849561], [0.001142, 3.865504, 7.675675], [0.001142, 5.768953, 9.61619], [1.923452, 3.847027, 9.616364], [1.928714, 5.768953, 7.694889], [0.001142, 7.708396, 0.005775], [0.001142, 9.596217, 1.944961], [1.923452, 7.69088, 1.928086], [1.940328, 9.596217, 0.005775], [0.001142, 7.672403, 3.868776], [0.001142, 9.612918, 5.772225], [1.928714, 7.691617, 5.772225], [1.923452, 9.613092, 3.850299], [0.001142, 7.672403, 7.675675], [0.001142, 9.596217, 9.599489], [1.923452, 7.69088, 9.616364], [1.923452, 9.613092, 7.694152], [3.828149, 0.002503, 0.005775], [3.845665, 1.924814, 1.928086], [5.767592, 0.002503, 1.92826], [5.767592, 1.924988, 0.005775], [3.864142, 0.002503, 3.868776], [3.844928, 1.930076, 5.772225], [5.767592, 0.002503, 5.772225], [5.767592, 1.930076, 3.849561], [3.864142, 0.002503, 7.675675], [3.845665, 1.924814, 9.616364], [5.767592, 0.002503, 9.61619], [5.767592, 1.930076, 7.694889], [3.864142, 3.865504, 0.005775], [3.844928, 5.768953, 1.933348], [5.767592, 3.846289, 1.933348], [5.767592, 5.768953, 0.005775], [3.844614, 3.845976, 3.849248], [3.847805, 5.768953, 5.772225], [5.767592, 3.849167, 5.772225], [5.767592, 5.768953, 3.852439], [3.844614, 3.845976, 7.695202], [3.844928, 5.768953, 9.611103], [5.767592, 3.846289, 9.611103], [5.767592, 5.768953, 7.692012], [3.864142, 7.672403, 0.005775], [3.845665, 9.613092, 1.928086], [5.767592, 7.691617, 1.933348], [5.767592, 9.612918, 0.005775], [3.844614, 7.69193, 3.849248], [3.844928, 9.607831, 5.772225], [5.767592, 7.68874, 5.772225], [5.767592, 9.607831, 3.849561], [3.844614, 7.69193, 7.695202], [3.845665, 9.613092, 9.616364], [5.767592, 7.691617, 9.611103], [5.767592, 9.607831, 7.694889], [7.707034, 0.002503, 0.005775], [7.689518, 1.924814, 1.928086], [9.594855, 0.002503, 1.944961], [9.594855, 1.941689, 0.005775], [7.671041, 0.002503, 3.868776], [7.690256, 1.930076, 5.772225], [9.611556, 0.002503, 5.772225], [9.611731, 1.924814, 3.850299], [7.671041, 0.002503, 7.675675], [7.689518, 1.924814, 9.616364], [9.594855, 0.002503, 9.599489], [9.611731, 1.924814, 7.694152], [7.671041, 3.865504, 0.005775], [7.690256, 5.768953, 1.933348], [9.611731, 3.847027, 1.928086], [9.611556, 5.768953, 0.005775], [7.690569, 3.845976, 3.849248], [7.687378, 5.768953, 5.772225], [9.606469, 3.846289, 5.772225], [9.606469, 5.768953, 3.849561], [7.690569, 3.845976, 7.695202], [7.690256, 5.768953, 9.611103], [9.611731, 3.847027, 9.616364], [9.606469, 5.768953, 7.694889], [7.671041, 7.672403, 0.005775], [7.689518, 9.613092, 1.928086], [9.611731, 7.69088, 1.928086], [9.594855, 9.596217, 0.005775], [7.690569, 7.69193, 3.849248], [7.690256, 9.607831, 5.772225], [9.606469, 7.691617, 5.772225], [9.611731, 9.613092, 3.850299], [7.690569, 7.69193, 7.695202], [7.689518, 9.613092, 9.616364], [9.611731, 7.69088, 9.616364], [9.611731, 9.613092, 7.694152]]}, "relaxed_by_dft_angstrom": {"symbols": ["Sc", "Ir", "Ir", "Ir", "Ir", "Ir", "Ir", "Ir", "Ir", "Ir", "Ir", "Ir", "Ir", "Ir", "Ir", "Ir", "Ir", "Ir", "Ir", "Ir", "Ir", "Ir", "Ir", "Ir", "Ir", "Ir", "Ir", "Ir", "Ir", "Ir", "Ir", "Ir", "Ir", "Ir", "Ir", "Ir", "Ir", "Ir", "Ir", "Ir", "Ir", "Ir", "Ir", "Ir", "Ir", "Ir", "Ir", "Ir", "Ir", "Ir", "Ir", "Ir", "Ir", "Ir", "Ir", "Ir", "Ir", "Ir", "Ir", "Ir", "Ir", "Ir", "Ir", "Ir", "Ir", "Ir", "Ir", "Ir", "Ir", "Ir", "Ir", "Ir", "Ir", "Ir", "Ir", "Ir", "Ir", "Ir", "Ir", "Ir", "Ir", "Ir", "Ir", "Ir", "Ir", "Ir", "Ir", "Ir", "Ir", "Ir", "Ir", "Ir", "Ir", "Ir", "Ir", "Ir", "Ir", "Ir", "Ir", "Ir", "Ir", "Ir", "Ir", "Ir", "Ir", "Ir", "Ir", "Ir"], "cell": [[11.5329, 0.0, 0.0], [0.0, 11.5329, 0.0], [0.0, 0.0, 11.5329]], "positions": [[0.001142, 0.002503, 0.005775], [0.001142, 1.937272, 1.940544], [1.935911, 0.002503, 1.940544], [1.935911, 1.937272, 0.005775], [0.001142, 0.002503, 3.834792], [0.001142, 1.922836, 5.772225], [1.921475, 0.002503, 5.772225], [1.92408, 1.925441, 3.849485], [0.001142, 0.002503, 7.709658], [0.001142, 1.937272, 9.603906], [1.935911, 0.002503, 9.603906], [1.92408, 1.925441, 7.694966], [0.001142, 3.83152, 0.005775], [0.001142, 5.768953, 1.926108], [1.92408, 3.846213, 1.928713], [1.921475, 5.768953, 0.005775], [0.001142, 3.867598, 3.87087], [0.001142, 5.768953, 5.772225], [1.928334, 3.84611, 5.772225], [1.928334, 5.768953, 3.849382], [0.001142, 3.867598, 7.67358], [0.001142, 5.768953, 9.618342], [1.92408, 3.846213, 9.615737], [1.928334, 5.768953, 7.695068], [0.001142, 7.706386, 0.005775], [0.001142, 9.600634, 1.940544], [1.92408, 7.691694, 1.928713], [1.935911, 9.600634, 0.005775], [0.001142, 7.670308, 3.87087], [0.001142, 9.61507, 5.772225], [1.928334, 7.691796, 5.772225], [1.92408, 9.612465, 3.849485], [0.001142, 7.670308, 7.67358], [0.001142, 9.600634, 9.603906], [1.92408, 7.691694, 9.615737], [1.92408, 9.612465, 7.694966], [3.830159, 0.002503, 0.005775], [3.844851, 1.925441, 1.928713], [5.767592, 0.002503, 1.926108], [5.767592, 1.922836, 0.005775], [3.866237, 0.002503, 3.87087], [3.844749, 1.929695, 5.772225], [5.767592, 0.002503, 5.772225], [5.767592, 1.929695, 3.849382], [3.866237, 0.002503, 7.67358], [3.844851, 1.925441, 9.615737], [5.767592, 0.002503, 9.618342], [5.767592, 1.929695, 7.695068], [3.866237, 3.867598, 0.005775], [3.844749, 5.768953, 1.932967], [5.767592, 3.84611, 1.932967], [5.767592, 5.768953, 0.005775], [3.843805, 3.845167, 3.848439], [3.847663, 5.768953, 5.772225], [5.767592, 3.849024, 5.772225], [5.767592, 5.768953, 3.852296], [3.843805, 3.845167, 7.696012], [3.844749, 5.768953, 9.611483], [5.767592, 3.84611, 9.611483], [5.767592, 5.768953, 7.692154], [3.866237, 7.670308, 0.005775], [3.844851, 9.612465, 1.928713], [5.767592, 7.691796, 1.932967], [5.767592, 9.61507, 0.005775], [3.843805, 7.69274, 3.848439], [3.844749, 9.608211, 5.772225], [5.767592, 7.688882, 5.772225], [5.767592, 9.608211, 3.849382], [3.843805, 7.69274, 7.696012], [3.844851, 9.612465, 9.615737], [5.767592, 7.691796, 9.611483], [5.767592, 9.608211, 7.695068], [7.705024, 0.002503, 0.005775], [7.690332, 1.925441, 1.928713], [9.599272, 0.002503, 1.940544], [9.599272, 1.937272, 0.005775], [7.668946, 0.002503, 3.87087], [7.690435, 1.929695, 5.772225], [9.613709, 0.002503, 5.772225], [9.611104, 1.925441, 3.849485], [7.668946, 0.002503, 7.67358], [7.690332, 1.925441, 9.615737], [9.599272, 0.002503, 9.603906], [9.611104, 1.925441, 7.694966], [7.668946, 3.867598, 0.005775], [7.690435, 5.768953, 1.932967], [9.611104, 3.846213, 1.928713], [9.613709, 5.768953, 0.005775], [7.691378, 3.845167, 3.848439], [7.687521, 5.768953, 5.772225], [9.60685, 3.84611, 5.772225], [9.60685, 5.768953, 3.849382], [7.691378, 3.845167, 7.696012], [7.690435, 5.768953, 9.611483], [9.611104, 3.846213, 9.615737], [9.60685, 5.768953, 7.695068], [7.668946, 7.670308, 0.005775], [7.690332, 9.612465, 1.928713], [9.611104, 7.691694, 1.928713], [9.599272, 9.600634, 0.005775], [7.691378, 7.69274, 3.848439], [7.690435, 9.608211, 5.772225], [9.60685, 7.691796, 5.772225], [9.611104, 9.612465, 3.849485], [7.691378, 7.69274, 7.696012], [7.690332, 9.612465, 9.615737], [9.611104, 7.691694, 9.615737], [9.611104, 9.612465, 7.694966]]}}, {"cell": "clean Σ5(210) tilt boundary", "k_mesh": [4, 4, 2], "energy_eV": -1051473.5005912539, "stress_GPa": [[4.3526, 0.0093, -0.1325], [0.0093, 4.9771, -0.5506], [-0.1325, -0.5506, -0.8542]], "total_site_moment_bohr_magnetons": 0.0, "start_made_by": "relaxation in the learned potential PET-OMat", "start_angstrom": {"symbols": ["Ir", "Ir", "Ir", "Ir", "Ir", "Ir", "Ir", "Ir", "Ir", "Ir", "Ir", "Ir", "Ir", "Ir", "Ir", "Ir", "Ir", "Ir", "Ir", "Ir", "Ir", "Ir", "Ir", "Ir", "Ir", "Ir", "Ir", "Ir", "Ir", "Ir", "Ir", "Ir", "Ir", "Ir", "Ir", "Ir", "Ir", "Ir", "Ir", "Ir", "Ir", "Ir", "Ir", "Ir", "Ir", "Ir", "Ir", "Ir", "Ir", "Ir", "Ir", "Ir", "Ir", "Ir", "Ir", "Ir", "Ir", "Ir", "Ir", "Ir", "Ir", "Ir", "Ir", "Ir", "Ir", "Ir", "Ir", "Ir", "Ir", "Ir", "Ir", "Ir", "Ir", "Ir", "Ir", "Ir", "Ir", "Ir", "Ir", "Ir", "Ir", "Ir", "Ir", "Ir", "Ir", "Ir", "Ir", "Ir"], "cell": [[7.6886, 0.0, 0.0], [0.0, 8.596116, 0.0], [1.890114, -0.787977, 19.69206]], "positions": [[5.745089, 3.503248, 15.555771], [5.747424, 0.955729, 16.19717], [3.823644, 2.66085, 17.117439], [3.823365, 0.11737, 18.029207], [5.74536, 1.806899, 18.804414], [9.588914, -0.77176, 19.70333], [1.931605, 1.735617, 0.910186], [3.853599, 3.425146, 1.685393], [3.85332, 0.881667, 2.597161], [1.929541, 2.586787, 3.51743], [1.931875, 0.039269, 4.158829], [3.830864, 1.742707, 14.346239], [5.760221, 3.463011, 13.145209], [1.914911, 0.926556, 12.472252], [3.837182, 2.613787, 11.614304], [3.838353, 0.076797, 10.681749], [1.916332, 1.771258, 9.8573], [3.838612, 3.46572, 9.032851], [3.839782, 0.92873, 8.100296], [5.762053, 2.61596, 7.242348], [1.916743, 0.079505, 6.569391], [3.8461, 1.79981, 5.368361], [7.667239, 7.801306, 15.555771], [7.669574, 5.253787, 16.19717], [5.745794, 6.958908, 17.117439], [5.745515, 4.415428, 18.029207], [7.66751, 6.104957, 18.804414], [3.822464, 3.526299, 19.70333], [3.853755, 6.033675, 0.910186], [5.775749, 7.723204, 1.685393], [5.77547, 5.179725, 2.597161], [3.851691, 6.884845, 3.51743], [3.854025, 4.337327, 4.158829], [5.753014, 6.040765, 14.346239], [7.682371, 7.761069, 13.145209], [3.837061, 5.224614, 12.472252], [5.759332, 6.911845, 11.614304], [5.760503, 4.374855, 10.681749], [3.838482, 6.069316, 9.8573], [5.760762, 7.763778, 9.032851], [5.761932, 5.226788, 8.100296], [7.684203, 6.914018, 7.242348], [3.838893, 4.377563, 6.569391], [5.76825, 6.097868, 5.368361], [1.900789, 3.503248, 15.555771], [1.903124, 0.955729, 16.19717], [7.667944, 2.66085, 17.117439], [7.667665, 0.11737, 18.029207], [1.90106, 1.806899, 18.804414], [5.744614, -0.77176, 19.70333], [5.775905, 1.735617, 0.910186], [7.697899, 3.425146, 1.685393], [7.69762, 0.881667, 2.597161], [5.773841, 2.586787, 3.51743], [5.776175, 0.039269, 4.158829], [7.675164, 1.742707, 14.346239], [1.915921, 3.463011, 13.145209], [5.759211, 0.926556, 12.472252], [7.681482, 2.613787, 11.614304], [7.682653, 0.076797, 10.681749], [5.760632, 1.771258, 9.8573], [7.682912, 3.46572, 9.032851], [7.684082, 0.92873, 8.100296], [1.917753, 2.61596, 7.242348], [5.761043, 0.079505, 6.569391], [7.6904, 1.79981, 5.368361], [3.822939, 7.801306, 15.555771], [3.825274, 5.253787, 16.19717], [1.901494, 6.958908, 17.117439], [1.901215, 4.415428, 18.029207], [3.82321, 6.104957, 18.804414], [7.666764, 3.526299, 19.70333], [7.698055, 6.033675, 0.910186], [1.931449, 7.723204, 1.685393], [1.93117, 5.179725, 2.597161], [7.695991, 6.884845, 3.51743], [7.698325, 4.337327, 4.158829], [1.908714, 6.040765, 14.346239], [3.838071, 7.761069, 13.145209], [7.681361, 5.224614, 12.472252], [1.915032, 6.911845, 11.614304], [1.916203, 4.374855, 10.681749], [7.682782, 6.069316, 9.8573], [1.916462, 7.763778, 9.032851], [1.917632, 5.226788, 8.100296], [3.839903, 6.914018, 7.242348], [7.683193, 4.377563, 6.569391], [1.92395, 6.097868, 5.368361]]}, "relaxed_by_dft_angstrom": {"symbols": ["Ir", "Ir", "Ir", "Ir", "Ir", "Ir", "Ir", "Ir", "Ir", "Ir", "Ir", "Ir", "Ir", "Ir", "Ir", "Ir", "Ir", "Ir", "Ir", "Ir", "Ir", "Ir", "Ir", "Ir", "Ir", "Ir", "Ir", "Ir", "Ir", "Ir", "Ir", "Ir", "Ir", "Ir", "Ir", "Ir", "Ir", "Ir", "Ir", "Ir", "Ir", "Ir", "Ir", "Ir", "Ir", "Ir", "Ir", "Ir", "Ir", "Ir", "Ir", "Ir", "Ir", "Ir", "Ir", "Ir", "Ir", "Ir", "Ir", "Ir", "Ir", "Ir", "Ir", "Ir", "Ir", "Ir", "Ir", "Ir", "Ir", "Ir", "Ir", "Ir", "Ir", "Ir", "Ir", "Ir", "Ir", "Ir", "Ir", "Ir", "Ir", "Ir", "Ir", "Ir", "Ir", "Ir", "Ir", "Ir"], "cell": [[7.6886, 0.0, 0.0], [0.0, 8.596116, 0.0], [1.890114, -0.787977, 19.69206]], "positions": [[5.74507, 3.507151, 15.552543], [5.747005, 0.956034, 16.211395], [3.823816, 2.675228, 17.130633], [3.823173, 0.119091, 18.03017], [5.745044, 1.812595, 18.803664], [9.588914, -0.771759, 19.70333], [1.93192, 1.729922, 0.910936], [3.853791, 3.423425, 1.68443], [3.853148, 0.867288, 2.583967], [1.929959, 2.586482, 3.503205], [1.931894, 0.035366, 4.162057], [3.831095, 1.735178, 14.336162], [5.760134, 3.450643, 13.148311], [1.9144, 0.919624, 12.457436], [3.837119, 2.622709, 11.604818], [3.838188, 0.066675, 10.683471], [1.916332, 1.771258, 9.8573], [3.838776, 3.475842, 9.031129], [3.839846, 0.919807, 8.109782], [5.762564, 2.622892, 7.257164], [1.91683, 0.091873, 6.566289], [3.84587, 1.807338, 5.378438], [7.66722, 7.805209, 15.552543], [7.669155, 5.254092, 16.211395], [5.745966, 6.973286, 17.130633], [5.745323, 4.417149, 18.03017], [7.667194, 6.110653, 18.803664], [3.822464, 3.526299, 19.70333], [3.85407, 6.02798, 0.910936], [5.775941, 7.721483, 1.68443], [5.775298, 5.165346, 2.583967], [3.852109, 6.88454, 3.503205], [3.854044, 4.333424, 4.162057], [5.753245, 6.033236, 14.336162], [7.682284, 7.748701, 13.148311], [3.83655, 5.217682, 12.457436], [5.759269, 6.920767, 11.604818], [5.760338, 4.364733, 10.683471], [3.838482, 6.069316, 9.8573], [5.760926, 7.7739, 9.031129], [5.761996, 5.217865, 8.109782], [7.684714, 6.92095, 7.257164], [3.83898, 4.389931, 6.566289], [5.76802, 6.105396, 5.378438], [1.90077, 3.507151, 15.552543], [1.902705, 0.956034, 16.211395], [7.668116, 2.675228, 17.130633], [7.667473, 0.119091, 18.03017], [1.900744, 1.812595, 18.803664], [5.744614, -0.771759, 19.70333], [5.77622, 1.729922, 0.910936], [7.698091, 3.423425, 1.68443], [7.697448, 0.867288, 2.583967], [5.774259, 2.586482, 3.503205], [5.776194, 0.035366, 4.162057], [7.675395, 1.735178, 14.336162], [1.915834, 3.450643, 13.148311], [5.7587, 0.919624, 12.457436], [7.681419, 2.622709, 11.604818], [7.682488, 0.066675, 10.683471], [5.760632, 1.771258, 9.8573], [7.683076, 3.475842, 9.031129], [7.684146, 0.919807, 8.109782], [1.918264, 2.622892, 7.257164], [5.76113, 0.091873, 6.566289], [7.69017, 1.807338, 5.378438], [3.82292, 7.805209, 15.552543], [3.824855, 5.254092, 16.211395], [1.901666, 6.973286, 17.130633], [1.901023, 4.417149, 18.03017], [3.822894, 6.110653, 18.803664], [7.666764, 3.526299, 19.70333], [7.69837, 6.02798, 0.910936], [1.931641, 7.721483, 1.68443], [1.930998, 5.165346, 2.583967], [7.696409, 6.88454, 3.503205], [7.698344, 4.333424, 4.162057], [1.908945, 6.033236, 14.336162], [3.837984, 7.748701, 13.148311], [7.68085, 5.217682, 12.457436], [1.914969, 6.920767, 11.604818], [1.916038, 4.364733, 10.683471], [7.682782, 6.069316, 9.8573], [1.916626, 7.7739, 9.031129], [1.917696, 5.217865, 8.109782], [3.840414, 6.92095, 7.257164], [7.68328, 4.389931, 6.566289], [1.92372, 6.105396, 5.378438]]}}, {"cell": "Σ5(210) tilt boundary with one Sc", "site": "in place of one Ir, 0.0 Å from site 3, 12 neighbours at 2.85–2.90 Å and the next at 3.84", "energy_from_the_grain_eV": -0.839, "k_mesh": [4, 4, 2], "energy_eV": -1041668.6102647731, "stress_GPa": [[3.2291, 0.0077, -0.1483], [0.0077, 3.9584, -0.314], [-0.1483, -0.314, -2.3914]], "total_site_moment_bohr_magnetons": 0.0, "start_made_by": "relaxation in the learned potential PET-OMat", "start_angstrom": {"symbols": ["Ir", "Ir", "Ir", "Ir", "Ir", "Ir", "Ir", "Ir", "Ir", "Ir", "Ir", "Ir", "Ir", "Ir", "Ir", "Ir", "Ir", "Ir", "Ir", "Ir", "Ir", "Ir", "Ir", "Ir", "Ir", "Ir", "Ir", "Ir", "Ir", "Ir", "Ir", "Ir", "Ir", "Ir", "Ir", "Ir", "Ir", "Ir", "Ir", "Ir", "Ir", "Ir", "Ir", "Ir", "Ir", "Ir", "Ir", "Ir", "Ir", "Ir", "Ir", "Ir", "Ir", "Ir", "Ir", "Ir", "Ir", "Ir", "Ir", "Ir", "Ir", "Ir", "Ir", "Ir", "Ir", "Ir", "Ir", "Ir", "Ir", "Ir", "Ir", "Ir", "Ir", "Ir", "Ir", "Ir", "Ir", "Ir", "Ir", "Ir", "Ir", "Ir", "Ir", "Ir", "Ir", "Ir", "Ir", "Sc"], "cell": [[7.6886, 0.0, 0.0], [0.0, 8.596116, 0.0], [1.890114, -0.787977, 19.69206]], "positions": [[5.745182, 3.5126, 15.554876], [5.751736, 0.960279, 16.213051], [3.824896, 2.676396, 17.130083], [3.824769, 0.122236, 18.034412], [5.748749, 1.817228, 18.799137], [9.590451, -0.763564, 19.701967], [1.933198, 1.740694, 0.910592], [3.851865, 3.434206, 1.677846], [3.856259, 0.880584, 2.590451], [1.931358, 2.646831, 3.495246], [1.932369, 0.071109, 4.15702], [3.830586, 1.740539, 14.35243], [5.758943, 3.444691, 13.157346], [1.913763, 0.911649, 12.465322], [3.83761, 2.614672, 11.623297], [3.835573, 0.062983, 10.695858], [1.914974, 1.769689, 9.870042], [3.835238, 3.473709, 9.052459], [3.836994, 0.918664, 8.115283], [5.76145, 2.590545, 7.298515], [1.915257, 0.103164, 6.576822], [3.836272, 1.817578, 5.38368], [7.668858, 7.808449, 15.554572], [7.671267, 5.257505, 16.210071], [5.745482, 6.978301, 17.129631], [5.748348, 4.42371, 18.023253], [7.668267, 6.115281, 18.79168], [3.823655, 3.520109, 19.67323], [3.848858, 6.033401, 0.895119], [5.777321, 7.750618, 1.643495], [5.77635, 5.182872, 2.567972], [3.865452, 6.906503, 3.443583], [3.890891, 4.344061, 4.159093], [5.751148, 6.037546, 14.349092], [7.684274, 7.745516, 13.156163], [3.836704, 5.211899, 12.484276], [5.757805, 6.910498, 11.632107], [5.759273, 4.362138, 10.697832], [3.832735, 6.06015, 9.887385], [5.759825, 7.788758, 9.080879], [5.761041, 5.223394, 8.137376], [7.674159, 6.929805, 7.328006], [3.876302, 4.378026, 6.578759], [5.767106, 6.088742, 5.376667], [1.903142, 3.511412, 15.554079], [1.900771, 0.960183, 16.212558], [7.669645, 2.68124, 17.129875], [7.668762, 0.126006, 18.022352], [1.899626, 1.817187, 18.798922], [5.745239, -0.763656, 19.702436], [5.777613, 1.743669, 0.893761], [7.702736, 3.434727, 1.677029], [7.697323, 0.881244, 2.590141], [5.774831, 2.565028, 3.476495], [5.777559, 0.028328, 4.166056], [7.674329, 1.737202, 14.340976], [1.913345, 3.441147, 13.157167], [5.756633, 0.912708, 12.484421], [7.678413, 2.61388, 11.622641], [7.68224, 0.062999, 10.695019], [5.759227, 1.768806, 9.889388], [7.684146, 3.473957, 9.051241], [7.684472, 0.918918, 8.114108], [1.916953, 2.666447, 7.280432], [5.759029, 0.069526, 6.573039], [7.698122, 1.816145, 5.382196], [3.823672, 7.813665, 15.557696], [3.825523, 5.260115, 16.214669], [1.904725, 6.978329, 17.1305], [1.900813, 4.424477, 18.024298], [3.824399, 6.116973, 18.806449], [7.667615, 3.536789, 19.701593], [7.705539, 6.033451, 0.894768], [1.932634, 7.723958, 1.70273], [1.931942, 5.157981, 2.591994], [7.685488, 6.906906, 3.442159], [7.660436, 4.34234, 4.159048], [1.909386, 6.037768, 14.344332], [3.832437, 7.745066, 13.157701], [7.678034, 5.212241, 12.483949], [1.914053, 6.915515, 11.615189], [1.914318, 4.348398, 10.721872], [7.685795, 6.060679, 9.887101], [1.91534, 7.762448, 9.027498], [1.916553, 5.194975, 8.115562], [3.84737, 6.930349, 7.328581], [7.64436, 4.379436, 6.578256], [1.923668, 6.093207, 5.379518]]}, "relaxed_by_dft_angstrom": {"symbols": ["Ir", "Ir", "Ir", "Ir", "Ir", "Ir", "Ir", "Ir", "Ir", "Ir", "Ir", "Ir", "Ir", "Ir", "Ir", "Ir", "Ir", "Ir", "Ir", "Ir", "Ir", "Ir", "Ir", "Ir", "Ir", "Ir", "Ir", "Ir", "Ir", "Ir", "Ir", "Ir", "Ir", "Ir", "Ir", "Ir", "Ir", "Ir", "Ir", "Ir", "Ir", "Ir", "Ir", "Ir", "Ir", "Ir", "Ir", "Ir", "Ir", "Ir", "Ir", "Ir", "Ir", "Ir", "Ir", "Ir", "Ir", "Ir", "Ir", "Ir", "Ir", "Ir", "Ir", "Ir", "Ir", "Ir", "Ir", "Ir", "Ir", "Ir", "Ir", "Ir", "Ir", "Ir", "Ir", "Ir", "Ir", "Ir", "Ir", "Ir", "Ir", "Ir", "Ir", "Ir", "Ir", "Ir", "Ir", "Sc"], "cell": [[7.6886, 0.0, 0.0], [0.0, 8.596116, 0.0], [1.890114, -0.787977, 19.69206]], "positions": [[5.744042, 3.510009, 15.555427], [5.752324, 0.959238, 16.213229], [3.822935, 2.674871, 17.128006], [3.822916, 0.122441, 18.034688], [5.746817, 1.819432, 18.800542], [9.59071, -0.760818, 19.704926], [1.931456, 1.745355, 0.907278], [3.847813, 3.437804, 1.680796], [3.855027, 0.885993, 2.587743], [1.929236, 2.649942, 3.491657], [1.930928, 0.079284, 4.159923], [3.832078, 1.737198, 14.352987], [5.761045, 3.445939, 13.157428], [1.914876, 0.913352, 12.466123], [3.838463, 2.615496, 11.623408], [3.834686, 0.06202, 10.69506], [1.916898, 1.767897, 9.874117], [3.835268, 3.469663, 9.050474], [3.838452, 0.918712, 8.115963], [5.763039, 2.592731, 7.299376], [1.917472, 0.094621, 6.571119], [3.837362, 1.809211, 5.381163], [7.668043, 7.804147, 15.556231], [7.668993, 5.256029, 16.209313], [5.742973, 6.979163, 17.133585], [5.746924, 4.424015, 18.023268], [7.666073, 6.114671, 18.795228], [3.822579, 3.525032, 19.671829], [3.845634, 6.035599, 0.896496], [5.77528, 7.75248, 1.644235], [5.774624, 5.190717, 2.568638], [3.869413, 6.913819, 3.442646], [3.894189, 4.33981, 4.162957], [5.752457, 6.036845, 14.345113], [7.684757, 7.745556, 13.155612], [3.838916, 5.210247, 12.482123], [5.759469, 6.909762, 11.626039], [5.760836, 4.361803, 10.694324], [3.834239, 6.058664, 9.88456], [5.76122, 7.783199, 9.078472], [5.762452, 5.224799, 8.137895], [7.673124, 6.930429, 7.326177], [3.880658, 4.363675, 6.577054], [5.768489, 6.100516, 5.378856], [1.90081, 3.505607, 15.555587], [1.897231, 0.957954, 16.212569], [7.668132, 2.683171, 17.132305], [7.667094, 0.128103, 18.023015], [1.898158, 1.819773, 18.800767], [5.742067, -0.76087, 19.705549], [5.775589, 1.746016, 0.892425], [7.703052, 3.437986, 1.680353], [7.694411, 0.885866, 2.587815], [5.773728, 2.57077, 3.476269], [5.775241, 0.038846, 4.165037], [7.674817, 1.733502, 14.344355], [1.915611, 3.446476, 13.157861], [5.758542, 0.911284, 12.485521], [7.680526, 2.614815, 11.623034], [7.686281, 0.06229, 10.693315], [5.760666, 1.766643, 9.887765], [7.687366, 3.469696, 9.050458], [7.686532, 0.919058, 8.115728], [1.918379, 2.661998, 7.278898], [5.761741, 0.073517, 6.573356], [7.699231, 1.809265, 5.381414], [3.822108, 7.811202, 15.55891], [3.82432, 5.259109, 16.213312], [1.904346, 6.978747, 17.134518], [1.898898, 4.4261, 18.026482], [3.823456, 6.117459, 18.809992], [7.666089, 3.540274, 19.706356], [7.706034, 6.03571, 0.896373], [1.931099, 7.723428, 1.707187], [1.930416, 5.16404, 2.616655], [7.67879, 6.91387, 3.441323], [7.654572, 4.33851, 4.162882], [1.910149, 6.033417, 14.345711], [3.83606, 7.744255, 13.157837], [7.679023, 5.210382, 12.483423], [1.915396, 6.915365, 11.613731], [1.916066, 4.349277, 10.721314], [7.687579, 6.058981, 9.884681], [1.917017, 7.753946, 9.026125], [1.917808, 5.19657, 8.092942], [3.852384, 6.930752, 7.327294], [7.644459, 4.36433, 6.576803], [1.92441, 6.087074, 5.366441]]}}, {"cell": "Σ5(210) tilt boundary with one Sc", "site": "in place of one Ir, 0.3 Å from site 4, 11 neighbours at 2.69–3.01 Å and the next at 3.42", "energy_from_the_grain_eV": -0.624, "k_mesh": [4, 4, 2], "energy_eV": -1041668.4133736795, "stress_GPa": [[3.0974, 0.0204, -0.1338], [0.0204, 3.5328, 0.0249], [-0.1338, 0.0249, -1.0091]], "total_site_moment_bohr_magnetons": 0.0, "start_made_by": "relaxation in the learned potential PET-OMat", "start_angstrom": {"symbols": ["Ir", "Ir", "Ir", "Ir", "Ir", "Ir", "Ir", "Ir", "Ir", "Ir", "Ir", "Ir", "Ir", "Ir", "Ir", "Ir", "Ir", "Ir", "Ir", "Ir", "Ir", "Ir", "Ir", "Ir", "Ir", "Ir", "Ir", "Ir", "Ir", "Ir", "Ir", "Ir", "Ir", "Ir", "Ir", "Ir", "Ir", "Ir", "Ir", "Ir", "Ir", "Ir", "Ir", "Ir", "Ir", "Sc", "Ir", "Ir", "Ir", "Ir", "Ir", "Ir", "Ir", "Ir", "Ir", "Ir", "Ir", "Ir", "Ir", "Ir", "Ir", "Ir", "Ir", "Ir", "Ir", "Ir", "Ir", "Ir", "Ir", "Ir", "Ir", "Ir", "Ir", "Ir", "Ir", "Ir", "Ir", "Ir", "Ir", "Ir", "Ir", "Ir", "Ir", "Ir", "Ir", "Ir", "Ir", "Ir"], "cell": [[7.6886, 0.0, 0.0], [0.0, 8.596116, 0.0], [1.890114, -0.787977, 19.69206]], "positions": [[5.748935, 3.43347, 15.569459], [5.748393, 0.896454, 16.221184], [3.807392, 2.601342, 17.126327], [3.81915, 0.042969, 18.023071], [5.748888, 1.738902, 18.801967], [9.591693, -0.836337, 19.693665], [1.934271, 1.663261, 0.910968], [3.857317, 3.355234, 1.685609], [3.856607, 0.814, 2.60085], [1.935954, 2.535095, 3.516926], [1.93299, -0.028843, 4.17205], [3.936639, 1.807505, 14.304611], [5.755599, 3.571575, 13.139604], [1.911161, 1.007204, 12.510227], [3.828034, 2.707522, 11.607764], [3.826196, 0.152041, 10.685317], [1.912682, 1.85943, 9.865281], [3.837673, 3.561718, 9.030664], [3.836646, 0.997876, 8.111073], [5.759979, 2.694377, 7.26156], [1.912452, 0.175798, 6.572361], [3.841419, 1.82462, 5.421227], [7.574383, 7.669527, 15.568946], [7.663881, 5.183784, 16.237351], [5.749047, 6.90894, 17.215106], [5.748662, 4.354454, 18.040557], [7.685592, 6.024829, 18.82139], [3.823432, 3.448687, 19.713519], [3.857702, 5.956571, 0.925338], [5.776907, 7.657755, 1.687192], [5.775388, 5.106988, 2.596126], [3.854993, 6.833991, 3.516335], [3.858226, 4.265434, 4.173911], [5.751592, 5.978872, 14.325813], [7.687883, 7.870554, 13.173978], [3.827158, 5.306, 12.462386], [5.756134, 7.004636, 11.621342], [5.756567, 4.454575, 10.679648], [3.835187, 6.155359, 9.870897], [5.757311, 7.861393, 9.038523], [5.758736, 5.297654, 8.109417], [7.680264, 6.99182, 7.265476], [3.833231, 4.476132, 6.572211], [5.764152, 6.121126, 5.413373], [1.904364, 3.491477, 15.562059], [1.906986, 0.836422, 15.917219], [7.69038, 2.599866, 17.125105], [7.677169, 0.042317, 18.023561], [1.903966, 1.728989, 18.794686], [5.747292, -0.839315, 19.740034], [5.781039, 1.663485, 0.91114], [7.70127, 3.359971, 1.70682], [7.701022, 0.808962, 2.58352], [5.775046, 2.535116, 3.517215], [5.783675, -0.027954, 4.172554], [7.567798, 1.807078, 14.306757], [1.912267, 3.554113, 13.172578], [5.755422, 0.990366, 12.426362], [7.684091, 2.707575, 11.608304], [7.687338, 0.152261, 10.685173], [5.756779, 1.855482, 9.864536], [7.676961, 3.560698, 9.031977], [7.680137, 0.997805, 8.111462], [1.91406, 2.693384, 7.267391], [5.757155, 0.174292, 6.572973], [7.686737, 1.820881, 5.413889], [3.924029, 7.667423, 15.569081], [3.835342, 5.182615, 16.237267], [1.905066, 6.901072, 17.117025], [1.903428, 4.309967, 18.043525], [3.811198, 6.024804, 18.820992], [7.671736, 3.448753, 19.713612], [7.701809, 5.955521, 0.931195], [1.937422, 7.657612, 1.686896], [1.937913, 5.106447, 2.595463], [7.70004, 6.835208, 3.509458], [7.702789, 4.267139, 4.169995], [1.906691, 6.130835, 14.356973], [3.824365, 7.870409, 13.173959], [7.683667, 5.305934, 12.462447], [1.911696, 7.013619, 11.610024], [1.912712, 4.452212, 10.688484], [7.678576, 6.155136, 9.870786], [1.913173, 7.858245, 9.031862], [1.913701, 5.294422, 8.116768], [3.838101, 6.991981, 7.265645], [7.680603, 4.476919, 6.570303], [1.919313, 6.122072, 5.418049]]}, "relaxed_by_dft_angstrom": {"symbols": ["Ir", "Ir", "Ir", "Ir", "Ir", "Ir", "Ir", "Ir", "Ir", "Ir", "Ir", "Ir", "Ir", "Ir", "Ir", "Ir", "Ir", "Ir", "Ir", "Ir", "Ir", "Ir", "Ir", "Ir", "Ir", "Ir", "Ir", "Ir", "Ir", "Ir", "Ir", "Ir", "Ir", "Ir", "Ir", "Ir", "Ir", "Ir", "Ir", "Ir", "Ir", "Ir", "Ir", "Ir", "Ir", "Sc", "Ir", "Ir", "Ir", "Ir", "Ir", "Ir", "Ir", "Ir", "Ir", "Ir", "Ir", "Ir", "Ir", "Ir", "Ir", "Ir", "Ir", "Ir", "Ir", "Ir", "Ir", "Ir", "Ir", "Ir", "Ir", "Ir", "Ir", "Ir", "Ir", "Ir", "Ir", "Ir", "Ir", "Ir", "Ir", "Ir", "Ir", "Ir", "Ir", "Ir", "Ir", "Ir"], "cell": [[7.6886, 0.0, 0.0], [0.0, 8.596116, 0.0], [1.890114, -0.787977, 19.69206]], "positions": [[5.748487, 3.425479, 15.576035], [5.748112, 0.886667, 16.221962], [3.806032, 2.587822, 17.118103], [3.818923, 0.032478, 18.02107], [5.746698, 1.732149, 18.802761], [9.590705, -0.843351, 19.692713], [1.93066, 1.654405, 0.903996], [3.855639, 3.342837, 1.678187], [3.854675, 0.81045, 2.59856], [1.935429, 2.529486, 3.517412], [1.933339, -0.038347, 4.173236], [3.946782, 1.814767, 14.313956], [5.757393, 3.578364, 13.137318], [1.912733, 1.015724, 12.498351], [3.833167, 2.71725, 11.60733], [3.831264, 0.163004, 10.683149], [1.914869, 1.871663, 9.866021], [3.838595, 3.571379, 9.028755], [3.8392, 1.008993, 8.103983], [5.760709, 2.702546, 7.262069], [1.912832, 0.187928, 6.571895], [3.843949, 1.828917, 5.427868], [7.575352, 7.654578, 15.568036], [7.659383, 5.175069, 16.230797], [5.74774, 6.900637, 17.212716], [5.747482, 4.353391, 18.038587], [7.683716, 6.012381, 18.817106], [3.823248, 3.44177, 19.715507], [3.856026, 5.94425, 0.926954], [5.776259, 7.649305, 1.683992], [5.775179, 5.102998, 2.598316], [3.852997, 6.82802, 3.520814], [3.856965, 4.256858, 4.175269], [5.752449, 5.978113, 14.334735], [7.693435, 7.874323, 13.172146], [3.824938, 5.311027, 12.465696], [5.757244, 7.01065, 11.627157], [5.758116, 4.46826, 10.67665], [3.836836, 6.165109, 9.871232], [5.758344, 7.869661, 9.034847], [5.760408, 5.308754, 8.105076], [7.682953, 7.00104, 7.265922], [3.836657, 4.48296, 6.571914], [5.765365, 6.128268, 5.419313], [1.902702, 3.505883, 15.561204], [1.905824, 0.843272, 15.911544], [7.689666, 2.586719, 17.117607], [7.675038, 0.032587, 18.021301], [1.902879, 1.716643, 18.787906], [5.746227, -0.853253, 19.741471], [5.781288, 1.653913, 0.903433], [7.699434, 3.351865, 1.711557], [7.699672, 0.804865, 2.583477], [5.771392, 2.529459, 3.517374], [5.779757, -0.036289, 4.173171], [7.557424, 1.81393, 14.318189], [1.913986, 3.559363, 13.169432], [5.756763, 0.996484, 12.441244], [7.681359, 2.71704, 11.607355], [7.685194, 0.163711, 10.683202], [5.757674, 1.863965, 9.866287], [7.679301, 3.56983, 9.030873], [7.680891, 1.009799, 8.107662], [1.915958, 2.701294, 7.266988], [5.761507, 0.181926, 6.572617], [7.686154, 1.829335, 5.427135], [3.920984, 7.653328, 15.568096], [3.837374, 5.17455, 16.229991], [1.903393, 6.894007, 17.123826], [1.902874, 4.291854, 18.047119], [3.810551, 6.012436, 18.817032], [7.669295, 3.441515, 19.715713], [7.700128, 5.944606, 0.928618], [1.934806, 7.649174, 1.683992], [1.935015, 5.102658, 2.598548], [7.697805, 6.828311, 3.511248], [7.70059, 4.25546, 4.173977], [1.907463, 6.128564, 14.376192], [3.822501, 7.874041, 13.171946], [7.68903, 5.311465, 12.46647], [1.912989, 7.025891, 11.602291], [1.914225, 4.462232, 10.686274], [7.679865, 6.164574, 9.871961], [1.915058, 7.868822, 9.032028], [1.915313, 5.307066, 8.11004], [3.837967, 6.998909, 7.265012], [7.68195, 4.486988, 6.570603], [1.920271, 6.129085, 5.426209]]}}, {"cell": "Σ5(210) tilt boundary with one Sc", "site": "in place of one Ir, 0.1 Å from site 7, 12 neighbours at 2.63–2.91 Å and the next at 3.67", "energy_from_the_grain_eV": -0.311, "k_mesh": [4, 4, 2], "energy_eV": -1041668.098089001, "stress_GPa": [[3.2922, 0.0077, -0.1226], [0.0077, 3.8383, -0.0985], [-0.1226, -0.0985, -1.4285]], "total_site_moment_bohr_magnetons": 0.0, "start_made_by": "relaxation in the learned potential PET-OMat", "start_angstrom": {"symbols": ["Ir", "Ir", "Ir", "Ir", "Ir", "Ir", "Ir", "Ir", "Ir", "Ir", "Ir", "Ir", "Ir", "Ir", "Ir", "Ir", "Ir", "Ir", "Sc", "Ir", "Ir", "Ir", "Ir", "Ir", "Ir", "Ir", "Ir", "Ir", "Ir", "Ir", "Ir", "Ir", "Ir", "Ir", "Ir", "Ir", "Ir", "Ir", "Ir", "Ir", "Ir", "Ir", "Ir", "Ir", "Ir", "Ir", "Ir", "Ir", "Ir", "Ir", "Ir", "Ir", "Ir", "Ir", "Ir", "Ir", "Ir", "Ir", "Ir", "Ir", "Ir", "Ir", "Ir", "Ir", "Ir", "Ir", "Ir", "Ir", "Ir", "Ir", "Ir", "Ir", "Ir", "Ir", "Ir", "Ir", "Ir", "Ir", "Ir", "Ir", "Ir", "Ir", "Ir", "Ir", "Ir", "Ir", "Ir", "Ir"], "cell": [[7.6886, 0.0, 0.0], [0.0, 8.596116, 0.0], [1.890114, -0.787977, 19.69206]], "positions": [[5.745915, 3.551967, 15.557544], [5.74677, 0.991182, 16.220769], [3.825806, 2.714137, 17.137504], [3.825045, 0.163621, 18.034657], [5.746023, 1.859011, 18.812948], [9.590368, -0.725984, 19.707676], [1.931955, 1.781724, 0.912378], [3.855383, 3.47855, 1.691786], [3.854641, 0.919486, 2.583428], [1.921797, 2.639279, 3.493072], [1.94748, 0.107353, 4.158179], [3.831102, 1.732864, 14.328927], [5.756277, 3.397922, 13.154258], [1.909603, 0.877128, 12.479704], [3.835491, 2.566632, 11.606547], [3.836138, 0.00657, 10.695761], [1.910515, 1.726801, 9.886645], [3.836634, 3.436349, 9.054829], [3.837053, 0.867653, 8.036546], [5.803776, 2.576358, 7.246866], [1.837037, 0.005116, 6.552965], [3.849456, 1.847303, 5.289754], [7.66866, 7.851215, 15.560144], [7.67107, 5.290292, 16.221211], [5.748419, 7.009953, 17.137347], [5.747611, 4.461695, 18.038399], [7.668008, 6.157044, 18.812845], [3.824787, 3.573675, 19.705879], [3.855544, 6.078247, 0.917203], [5.778003, 7.772956, 1.691692], [5.779161, 5.216846, 2.589431], [3.853567, 6.935213, 3.5113], [3.85548, 4.408362, 4.162326], [5.753843, 6.030934, 14.341337], [7.680312, 7.699166, 13.159554], [3.83495, 5.184053, 12.472815], [5.759186, 6.87953, 11.627199], [5.756371, 4.319382, 10.695571], [3.836677, 6.058049, 9.869499], [5.762362, 7.712243, 9.049641], [5.740486, 5.152661, 8.122934], [7.6826, 6.867934, 7.323783], [3.834525, 4.250384, 6.564461], [5.77096, 6.088987, 5.374112], [1.902233, 3.551973, 15.558074], [1.905676, 0.990989, 16.219573], [7.668877, 2.712464, 17.135706], [7.668692, 0.163571, 18.039229], [1.902727, 1.858735, 18.805798], [5.745674, -0.727086, 19.703552], [5.779242, 1.781632, 0.911036], [7.699669, 3.478931, 1.679435], [7.698927, 0.914887, 2.592081], [5.786063, 2.640033, 3.492178], [5.761949, 0.108098, 4.157464], [7.674586, 1.738965, 14.348668], [1.915494, 3.398023, 13.154595], [5.760258, 0.877042, 12.479146], [7.680124, 2.589832, 11.628235], [7.680972, 0.016192, 10.697408], [5.761979, 1.727508, 9.886476], [7.681012, 3.42279, 9.034227], [7.681979, 0.869202, 8.132361], [1.873126, 2.576581, 7.249458], [5.83594, 0.006208, 6.554534], [7.691016, 1.824401, 5.345918], [3.823715, 7.83924, 15.561866], [3.825527, 5.286491, 16.222935], [1.901781, 7.011276, 17.140196], [1.901901, 4.462189, 18.039336], [3.824972, 6.157265, 18.812516], [7.667151, 3.5736, 19.705944], [7.700099, 6.08043, 0.916534], [1.932657, 7.773391, 1.691361], [1.93045, 5.216544, 2.588994], [7.697792, 6.936955, 3.516174], [7.699726, 4.382665, 4.159214], [1.907534, 6.029992, 14.339859], [3.835491, 7.713221, 13.170096], [7.678931, 5.174459, 12.495291], [1.911859, 6.879582, 11.626622], [1.916174, 4.319941, 10.695866], [7.680678, 5.98939, 9.893267], [1.911675, 7.713572, 9.048784], [1.936099, 5.153356, 8.124151], [3.839307, 6.832137, 7.251486], [7.681935, 4.393878, 6.566003], [1.922353, 6.085557, 5.372654]]}, "relaxed_by_dft_angstrom": {"symbols": ["Ir", "Ir", "Ir", "Ir", "Ir", "Ir", "Ir", "Ir", "Ir", "Ir", "Ir", "Ir", "Ir", "Ir", "Ir", "Ir", "Ir", "Ir", "Sc", "Ir", "Ir", "Ir", "Ir", "Ir", "Ir", "Ir", "Ir", "Ir", "Ir", "Ir", "Ir", "Ir", "Ir", "Ir", "Ir", "Ir", "Ir", "Ir", "Ir", "Ir", "Ir", "Ir", "Ir", "Ir", "Ir", "Ir", "Ir", "Ir", "Ir", "Ir", "Ir", "Ir", "Ir", "Ir", "Ir", "Ir", "Ir", "Ir", "Ir", "Ir", "Ir", "Ir", "Ir", "Ir", "Ir", "Ir", "Ir", "Ir", "Ir", "Ir", "Ir", "Ir", "Ir", "Ir", "Ir", "Ir", "Ir", "Ir", "Ir", "Ir", "Ir", "Ir", "Ir", "Ir", "Ir", "Ir", "Ir", "Ir"], "cell": [[7.6886, 0.0, 0.0], [0.0, 8.596116, 0.0], [1.890114, -0.787977, 19.69206]], "positions": [[5.746206, 3.550621, 15.560478], [5.744789, 0.989404, 16.2182], [3.824763, 2.714194, 17.13854], [3.823217, 0.165938, 18.037923], [5.745305, 1.860281, 18.816744], [9.589399, -0.724206, 19.710442], [1.930192, 1.784177, 0.916112], [3.854087, 3.480567, 1.692882], [3.853452, 0.928539, 2.599057], [1.918345, 2.634932, 3.49773], [1.955042, 0.102693, 4.160814], [3.832975, 1.729168, 14.310137], [5.758301, 3.400714, 13.155096], [1.910156, 0.875117, 12.479518], [3.836414, 2.566093, 11.613436], [3.837194, 0.010497, 10.686389], [1.91386, 1.723942, 9.884784], [3.837619, 3.416708, 9.051021], [3.837752, 0.879639, 8.00821], [5.814369, 2.576676, 7.247633], [1.826787, 0.007622, 6.552426], [3.850493, 1.839552, 5.264139], [7.667367, 7.852025, 15.563663], [7.67027, 5.290087, 16.218402], [5.748215, 7.009983, 17.139428], [5.745442, 4.464043, 18.040497], [7.666753, 6.158671, 18.816705], [3.823451, 3.576225, 19.707688], [3.854573, 6.081127, 0.918015], [5.77702, 7.77466, 1.695622], [5.77719, 5.217037, 2.593485], [3.852106, 6.934642, 3.50884], [3.854504, 4.406989, 4.161018], [5.757928, 6.022955, 14.326672], [7.681366, 7.700417, 13.1622], [3.836298, 5.185002, 12.466457], [5.759862, 6.880553, 11.62882], [5.748964, 4.323095, 10.694253], [3.837922, 6.05486, 9.859379], [5.758482, 7.713581, 9.047625], [5.742948, 5.158887, 8.123973], [7.682189, 6.876999, 7.321132], [3.836332, 4.251813, 6.566522], [5.778239, 6.076081, 5.366886], [1.900373, 3.550994, 15.559503], [1.905145, 0.990329, 16.2181], [7.66758, 2.713135, 17.139583], [7.668169, 0.1667, 18.042658], [1.901413, 1.861367, 18.808289], [5.744979, -0.723496, 19.706468], [5.77895, 1.784412, 0.915095], [7.698288, 3.480225, 1.683248], [7.697959, 0.913353, 2.599448], [5.786511, 2.636009, 3.498764], [5.752546, 0.103728, 4.159549], [7.675803, 1.733891, 14.336736], [1.915313, 3.400098, 13.154973], [5.761888, 0.875092, 12.479192], [7.680573, 2.587999, 11.629488], [7.681728, 0.008746, 10.702897], [5.761318, 1.724511, 9.884528], [7.682649, 3.423943, 9.040155], [7.683394, 0.872971, 8.153618], [1.86551, 2.577085, 7.250343], [5.849171, 0.009186, 6.553522], [7.690569, 1.829257, 5.356827], [3.823169, 7.836074, 15.564095], [3.82394, 5.285211, 16.220204], [1.899901, 7.013009, 17.14296], [1.901649, 4.463567, 18.039579], [3.824073, 6.159533, 18.814047], [7.666698, 3.576299, 19.707205], [7.698691, 6.083616, 0.919906], [1.931324, 7.77564, 1.69519], [1.930265, 5.215757, 2.591608], [7.697574, 6.936254, 3.515818], [7.698817, 4.384835, 4.156715], [1.906763, 6.01997, 14.323416], [3.836921, 7.71979, 13.174308], [7.679761, 5.174619, 12.496489], [1.912635, 6.87981, 11.629217], [1.925582, 4.324165, 10.694249], [7.681413, 5.982689, 9.893885], [1.917083, 7.713314, 9.047504], [1.934833, 5.160217, 8.12335], [3.841217, 6.831527, 7.244167], [7.68233, 4.395488, 6.569101], [1.918265, 6.072431, 5.370736]]}}, {"cell": "clean Σ9(221) tilt boundary", "k_mesh": [4, 4, 2], "energy_eV": -1147066.0286513057, "stress_GPa": [[1.8334, -0.0, -0.0], [-0.0, 0.2645, -0.0], [-0.0, -0.0, -0.5815]], "total_site_moment_bohr_magnetons": 0.0, "start_made_by": "relaxation in the learned potential PET-OMat", "start_angstrom": {"symbols": ["Ir", "Ir", "Ir", "Ir", "Ir", "Ir", "Ir", "Ir", "Ir", "Ir", "Ir", "Ir", "Ir", "Ir", "Ir", "Ir", "Ir", "Ir", "Ir", "Ir", "Ir", "Ir", "Ir", "Ir", "Ir", "Ir", "Ir", "Ir", "Ir", "Ir", "Ir", "Ir", "Ir", "Ir", "Ir", "Ir", "Ir", "Ir", "Ir", "Ir", "Ir", "Ir", "Ir", "Ir", "Ir", "Ir", "Ir", "Ir", "Ir", "Ir", "Ir", "Ir", "Ir", "Ir", "Ir", "Ir", "Ir", "Ir", "Ir", "Ir", "Ir", "Ir", "Ir", "Ir", "Ir", "Ir", "Ir", "Ir", "Ir", "Ir", "Ir", "Ir", "Ir", "Ir", "Ir", "Ir", "Ir", "Ir", "Ir", "Ir", "Ir", "Ir", "Ir", "Ir", "Ir", "Ir", "Ir", "Ir", "Ir", "Ir", "Ir", "Ir", "Ir", "Ir", "Ir", "Ir"], "cell": [[8.154992, 0.0, -0.0], [-0.0, 8.154992, -0.0], [0.0, 0.0, 21.099792]], "positions": [[0.678684, 7.547526, 16.382604], [2.037849, 1.568102, 17.001145], [0.678684, 3.905621, 17.550378], [2.037849, 6.122814, 18.220064], [0.678684, 0.233562, 18.90288], [2.037849, 2.520916, 19.515899], [0.678684, 4.768518, 20.141892], [2.037849, 7.015633, 20.797578], [0.678684, 1.164961, 0.329285], [2.037849, 3.412075, 0.98497], [0.678684, 5.659678, 1.610963], [2.037849, 7.947032, 2.223982], [0.678684, 2.05778, 2.906798], [2.037849, 4.274973, 3.576485], [0.678684, 6.612492, 4.125717], [2.037849, 0.633068, 4.744258], [2.037849, 3.47003, 15.294155], [0.678684, 5.645598, 14.675613], [2.037849, 7.983117, 14.126381], [0.678684, 2.045318, 13.456694], [2.037849, 4.311058, 12.773879], [0.678684, 6.598411, 12.160859], [2.037849, 0.691023, 11.534866], [0.678684, 2.938137, 10.879181], [2.037849, 5.242457, 10.247682], [0.678684, 7.489571, 9.591996], [2.037849, 1.582182, 8.966003], [0.678684, 3.869536, 8.352984], [2.037849, 6.135276, 7.670168], [0.678684, 0.197477, 7.000481], [2.037849, 2.534996, 6.451249], [0.678684, 4.710563, 5.832708], [3.397014, 7.547526, 16.382604], [4.75618, 1.568102, 17.001145], [3.397014, 3.905621, 17.550378], [4.75618, 6.122814, 18.220064], [3.397014, 0.233562, 18.90288], [4.75618, 2.520916, 19.515899], [3.397014, 4.768518, 20.141892], [4.75618, 7.015633, 20.797578], [3.397014, 1.164961, 0.329285], [4.75618, 3.412075, 0.98497], [3.397014, 5.659678, 1.610963], [4.75618, 7.947032, 2.223982], [3.397014, 2.05778, 2.906798], [4.75618, 4.274973, 3.576485], [3.397014, 6.612492, 4.125717], [4.75618, 0.633068, 4.744258], [4.75618, 3.47003, 15.294155], [3.397014, 5.645598, 14.675613], [4.75618, 7.983117, 14.126381], [3.397014, 2.045318, 13.456694], [4.75618, 4.311058, 12.773879], [3.397014, 6.598411, 12.160859], [4.75618, 0.691023, 11.534866], [3.397014, 2.938137, 10.879181], [4.75618, 5.242457, 10.247682], [3.397014, 7.489571, 9.591996], [4.75618, 1.582182, 8.966003], [3.397014, 3.869536, 8.352984], [4.75618, 6.135276, 7.670168], [3.397014, 0.197477, 7.000481], [4.75618, 2.534996, 6.451249], [3.397014, 4.710563, 5.832708], [6.115345, 7.547526, 16.382604], [7.47451, 1.568102, 17.001145], [6.115345, 3.905621, 17.550378], [7.47451, 6.122814, 18.220064], [6.115345, 0.233562, 18.90288], [7.47451, 2.520916, 19.515899], [6.115345, 4.768518, 20.141892], [7.47451, 7.015633, 20.797578], [6.115345, 1.164961, 0.329285], [7.47451, 3.412075, 0.98497], [6.115345, 5.659678, 1.610963], [7.47451, 7.947032, 2.223982], [6.115345, 2.05778, 2.906798], [7.47451, 4.274973, 3.576485], [6.115345, 6.612492, 4.125717], [7.47451, 0.633068, 4.744258], [7.47451, 3.47003, 15.294155], [6.115345, 5.645598, 14.675613], [7.47451, 7.983117, 14.126381], [6.115345, 2.045318, 13.456694], [7.47451, 4.311058, 12.773879], [6.115345, 6.598411, 12.160859], [7.47451, 0.691023, 11.534866], [6.115345, 2.938137, 10.879181], [7.47451, 5.242457, 10.247682], [6.115345, 7.489571, 9.591996], [7.47451, 1.582182, 8.966003], [6.115345, 3.869536, 8.352984], [7.47451, 6.135276, 7.670168], [6.115345, 0.197477, 7.000481], [7.47451, 2.534996, 6.451249], [6.115345, 4.710563, 5.832708]]}, "relaxed_by_dft_angstrom": {"symbols": ["Ir", "Ir", "Ir", "Ir", "Ir", "Ir", "Ir", "Ir", "Ir", "Ir", "Ir", "Ir", "Ir", "Ir", "Ir", "Ir", "Ir", "Ir", "Ir", "Ir", "Ir", "Ir", "Ir", "Ir", "Ir", "Ir", "Ir", "Ir", "Ir", "Ir", "Ir", "Ir", "Ir", "Ir", "Ir", "Ir", "Ir", "Ir", "Ir", "Ir", "Ir", "Ir", "Ir", "Ir", "Ir", "Ir", "Ir", "Ir", "Ir", "Ir", "Ir", "Ir", "Ir", "Ir", "Ir", "Ir", "Ir", "Ir", "Ir", "Ir", "Ir", "Ir", "Ir", "Ir", "Ir", "Ir", "Ir", "Ir", "Ir", "Ir", "Ir", "Ir", "Ir", "Ir", "Ir", "Ir", "Ir", "Ir", "Ir", "Ir", "Ir", "Ir", "Ir", "Ir", "Ir", "Ir", "Ir", "Ir", "Ir", "Ir", "Ir", "Ir", "Ir", "Ir", "Ir", "Ir"], "cell": [[8.154992, 0.0, 0.0], [0.0, 8.154992, 0.0], [0.0, 0.0, 21.099792]], "positions": [[0.678684, 7.545888, 16.38492], [2.037849, 1.570684, 17.001406], [0.678684, 3.912919, 17.555837], [2.037849, 6.133328, 18.237597], [0.678684, 0.245421, 18.905398], [2.037849, 2.519576, 19.513213], [0.678684, 4.77002, 20.144828], [2.037849, 7.016906, 20.796733], [0.678684, 1.163688, 0.330129], [2.037849, 3.410573, 0.982035], [0.678684, 5.661018, 1.613649], [2.037849, 7.935173, 2.221464], [0.678684, 2.047265, 2.889265], [2.037849, 4.267675, 3.571025], [0.678684, 6.609909, 4.125457], [2.037849, 0.634706, 4.741943], [2.037849, 3.468392, 15.291839], [0.678684, 5.64818, 14.675353], [2.037849, 7.990415, 14.120921], [0.678684, 2.055832, 13.439161], [2.037849, 4.322917, 12.77136], [0.678684, 6.597072, 12.163545], [2.037849, 0.692524, 11.531931], [0.678684, 2.93941, 10.880025], [2.037849, 5.241184, 10.246837], [0.678684, 7.488069, 9.594932], [2.037849, 1.583522, 8.963317], [0.678684, 3.857677, 8.355502], [2.037849, 6.124761, 7.687701], [0.678684, 0.190179, 7.005941], [2.037849, 2.532413, 6.45151], [0.678684, 4.712202, 5.835024], [3.397014, 7.545888, 16.38492], [4.75618, 1.570684, 17.001406], [3.397014, 3.912919, 17.555837], [4.75618, 6.133328, 18.237597], [3.397014, 0.245421, 18.905398], [4.75618, 2.519576, 19.513213], [3.397014, 4.77002, 20.144828], [4.75618, 7.016906, 20.796733], [3.397014, 1.163688, 0.330129], [4.75618, 3.410573, 0.982035], [3.397014, 5.661018, 1.613649], [4.75618, 7.935173, 2.221464], [3.397014, 2.047265, 2.889265], [4.75618, 4.267675, 3.571025], [3.397014, 6.609909, 4.125457], [4.75618, 0.634706, 4.741943], [4.75618, 3.468392, 15.291839], [3.397014, 5.64818, 14.675353], [4.75618, 7.990415, 14.120921], [3.397014, 2.055832, 13.439161], [4.75618, 4.322917, 12.77136], [3.397014, 6.597072, 12.163545], [4.75618, 0.692524, 11.531931], [3.397014, 2.93941, 10.880025], [4.75618, 5.241184, 10.246837], [3.397014, 7.488069, 9.594932], [4.75618, 1.583522, 8.963317], [3.397014, 3.857677, 8.355502], [4.75618, 6.124761, 7.687701], [3.397014, 0.190179, 7.005941], [4.75618, 2.532413, 6.45151], [3.397014, 4.712202, 5.835024], [6.115345, 7.545888, 16.38492], [7.47451, 1.570684, 17.001406], [6.115345, 3.912919, 17.555837], [7.47451, 6.133328, 18.237597], [6.115345, 0.245421, 18.905398], [7.47451, 2.519576, 19.513213], [6.115345, 4.77002, 20.144828], [7.47451, 7.016906, 20.796733], [6.115345, 1.163688, 0.330129], [7.47451, 3.410573, 0.982035], [6.115345, 5.661018, 1.613649], [7.47451, 7.935173, 2.221464], [6.115345, 2.047265, 2.889265], [7.47451, 4.267675, 3.571025], [6.115345, 6.609909, 4.125457], [7.47451, 0.634706, 4.741943], [7.47451, 3.468392, 15.291839], [6.115345, 5.64818, 14.675353], [7.47451, 7.990415, 14.120921], [6.115345, 2.055832, 13.439161], [7.47451, 4.322917, 12.77136], [6.115345, 6.597072, 12.163545], [7.47451, 0.692524, 11.531931], [6.115345, 2.93941, 10.880025], [7.47451, 5.241184, 10.246837], [6.115345, 7.488069, 9.594932], [7.47451, 1.583522, 8.963317], [6.115345, 3.857677, 8.355502], [7.47451, 6.124761, 7.687701], [6.115345, 0.190179, 7.005941], [7.47451, 2.532413, 6.45151], [6.115345, 4.712202, 5.835024]]}}, {"cell": "Σ9(221) tilt boundary with one Sc", "site": "in place of one Ir, 0.3 Å from site 2, with like sites only 2.72 Å apart, 11 neighbours at 2.55–3.00 Å and the next at 3.52", "energy_from_the_grain_eV": -0.359, "k_mesh": [4, 4, 2], "energy_eV": -1137260.6731217336, "stress_GPa": [[1.2046, -0.0, -0.0], [-0.0, -0.936, -0.4486], [-0.0, -0.4486, -1.2222]], "total_site_moment_bohr_magnetons": 0.0, "start_made_by": "relaxation in the learned potential PET-OMat", "start_angstrom": {"symbols": ["Ir", "Ir", "Ir", "Ir", "Ir", "Ir", "Ir", "Ir", "Ir", "Ir", "Ir", "Ir", "Ir", "Ir", "Ir", "Ir", "Ir", "Ir", "Ir", "Ir", "Ir", "Ir", "Ir", "Ir", "Ir", "Ir", "Ir", "Ir", "Ir", "Ir", "Ir", "Ir", "Ir", "Ir", "Ir", "Ir", "Ir", "Ir", "Ir", "Ir", "Ir", "Ir", "Ir", "Ir", "Ir", "Ir", "Ir", "Ir", "Ir", "Ir", "Ir", "Ir", "Ir", "Ir", "Ir", "Ir", "Ir", "Ir", "Ir", "Ir", "Ir", "Ir", "Ir", "Ir", "Ir", "Ir", "Ir", "Ir", "Ir", "Ir", "Ir", "Ir", "Ir", "Ir", "Ir", "Ir", "Ir", "Ir", "Ir", "Ir", "Ir", "Sc", "Ir", "Ir", "Ir", "Ir", "Ir", "Ir", "Ir", "Ir", "Ir", "Ir", "Ir", "Ir", "Ir", "Ir"], "cell": [[8.154992, 0.0, 0.0], [0.0, 8.154992, 0.0], [0.0, 0.0, 21.099792]], "positions": [[0.661533, 7.585705, 16.369304], [2.038793, 1.587584, 17.027739], [0.67966, 3.963534, 17.525386], [2.038793, 6.169966, 18.233888], [0.685414, 0.261947, 18.922271], [2.038793, 2.557114, 19.514988], [0.673951, 4.808983, 20.136434], [2.038793, 7.038404, 20.807371], [0.683095, 1.191627, 0.339956], [2.038793, 3.44558, 0.977088], [0.679036, 5.687343, 1.620901], [2.038793, 7.958152, 2.227015], [0.681373, 2.074078, 2.892989], [2.038793, 4.291822, 3.567082], [0.679997, 6.626925, 4.139012], [2.038793, 0.654333, 4.73974], [2.038793, 3.429044, 15.272054], [0.68794, 5.61752, 14.668604], [2.038793, 7.94869, 14.110508], [0.690558, 2.0369, 13.403683], [2.038793, 4.279, 12.763846], [0.671566, 6.56328, 12.176068], [2.038793, 0.651409, 11.516733], [0.680525, 2.912409, 10.860653], [2.038793, 5.21849, 10.246267], [0.677108, 7.464635, 9.58992], [2.038793, 1.572363, 8.973787], [0.678186, 3.845745, 8.349823], [2.038793, 6.109871, 7.688187], [0.682469, 0.172082, 6.99872], [2.038793, 2.522351, 6.462053], [0.681128, 4.700711, 5.83098], [3.416053, 7.585705, 16.369304], [4.730924, 1.632236, 17.100218], [3.397926, 3.963534, 17.525386], [4.77006, 6.170992, 18.204478], [3.392171, 0.261947, 18.922271], [4.751556, 2.558271, 19.548275], [3.403635, 4.808983, 20.136434], [4.757855, 7.0419, 20.80397], [3.394491, 1.191627, 0.339956], [4.755635, 3.444385, 0.992302], [3.39855, 5.687343, 1.620901], [4.75695, 7.957973, 2.227478], [3.396213, 2.074078, 2.892989], [4.757147, 4.29151, 3.574742], [3.397589, 6.626925, 4.139012], [4.757926, 0.653175, 4.740975], [4.723387, 3.358493, 15.271166], [3.389646, 5.61752, 14.668604], [4.7512, 7.95972, 14.101673], [3.387028, 2.0369, 13.403683], [4.773307, 4.316819, 12.777441], [3.40602, 6.56328, 12.176068], [4.759277, 0.661442, 11.528388], [3.397061, 2.912409, 10.860653], [4.761505, 5.225069, 10.250126], [3.400478, 7.464635, 9.58992], [4.758751, 1.565527, 8.95596], [3.3994, 3.845745, 8.349823], [4.755623, 6.105891, 7.687557], [3.395117, 0.172082, 6.99872], [4.758303, 2.527321, 6.456104], [3.396458, 4.700711, 5.83098], [6.116289, 7.750605, 16.380874], [7.501654, 1.632236, 17.100218], [6.116289, 3.930896, 17.535113], [7.462518, 6.170992, 18.204478], [6.116289, 0.279589, 18.941886], [7.481022, 2.558271, 19.548275], [6.116289, 4.804715, 20.138397], [7.474723, 7.0419, 20.80397], [6.116289, 1.196771, 0.349445], [7.476943, 3.444385, 0.992302], [6.116289, 5.686915, 1.618588], [7.475628, 7.957973, 2.227478], [6.116289, 2.073546, 2.896891], [7.475431, 4.29151, 3.574742], [6.116289, 6.625718, 4.137442], [7.474652, 0.653175, 4.740975], [7.509191, 3.358493, 15.271166], [6.116289, 5.579597, 15.043711], [7.481378, 7.95972, 14.101673], [6.116289, 2.040473, 13.431492], [7.459271, 4.316819, 12.777441], [6.116289, 6.560776, 12.19467], [7.473301, 0.661442, 11.528388], [6.116289, 2.918757, 10.891923], [7.471073, 5.225069, 10.250126], [6.116289, 7.475918, 9.575026], [7.473827, 1.565527, 8.95596], [6.116289, 3.842512, 8.361145], [7.476955, 6.105891, 7.687557], [6.116289, 0.171153, 7.007381], [7.474275, 2.527321, 6.456104], [6.116289, 4.702148, 5.834718]]}, "relaxed_by_dft_angstrom": {"symbols": ["Ir", "Ir", "Ir", "Ir", "Ir", "Ir", "Ir", "Ir", "Ir", "Ir", "Ir", "Ir", "Ir", "Ir", "Ir", "Ir", "Ir", "Ir", "Ir", "Ir", "Ir", "Ir", "Ir", "Ir", "Ir", "Ir", "Ir", "Ir", "Ir", "Ir", "Ir", "Ir", "Ir", "Ir", "Ir", "Ir", "Ir", "Ir", "Ir", "Ir", "Ir", "Ir", "Ir", "Ir", "Ir", "Ir", "Ir", "Ir", "Ir", "Ir", "Ir", "Ir", "Ir", "Ir", "Ir", "Ir", "Ir", "Ir", "Ir", "Ir", "Ir", "Ir", "Ir", "Ir", "Ir", "Ir", "Ir", "Ir", "Ir", "Ir", "Ir", "Ir", "Ir", "Ir", "Ir", "Ir", "Ir", "Ir", "Ir", "Ir", "Ir", "Sc", "Ir", "Ir", "Ir", "Ir", "Ir", "Ir", "Ir", "Ir", "Ir", "Ir", "Ir", "Ir", "Ir", "Ir"], "cell": [[8.154992, 0.0, 0.0], [0.0, 8.154992, 0.0], [0.0, 0.0, 21.099792]], "positions": [[0.660925, 7.583144, 16.372191], [2.038793, 1.582867, 17.017992], [0.68289, 3.953495, 17.535993], [2.038793, 6.165058, 18.236948], [0.685424, 0.264732, 18.92244], [2.038793, 2.556944, 19.512972], [0.674219, 4.804812, 20.142248], [2.038793, 7.035866, 20.804467], [0.683825, 1.189948, 0.338822], [2.038793, 3.441024, 0.981287], [0.680064, 5.685869, 1.621613], [2.038793, 7.960682, 2.225856], [0.680078, 2.075333, 2.89562], [2.038793, 4.294352, 3.5677], [0.680227, 6.627905, 4.137878], [2.038793, 0.654498, 4.739095], [2.038793, 3.436277, 15.273175], [0.697277, 5.627499, 14.659137], [2.038793, 7.954349, 14.114509], [0.689955, 2.040661, 13.403762], [2.038793, 4.278161, 12.759488], [0.668882, 6.565185, 12.173993], [2.038793, 0.651534, 11.522269], [0.684259, 2.912751, 10.858697], [2.038793, 5.22148, 10.242558], [0.674516, 7.46733, 9.591998], [2.038793, 1.570351, 8.969241], [0.678605, 3.848515, 8.349558], [2.038793, 6.112784, 7.687807], [0.684504, 0.172437, 6.995837], [2.038793, 2.525768, 6.457849], [0.680196, 4.703437, 5.830161], [3.416661, 7.583144, 16.372191], [4.737908, 1.625261, 17.087841], [3.394696, 3.953495, 17.535993], [4.768109, 6.166499, 18.208742], [3.392162, 0.264732, 18.92244], [4.753491, 2.555871, 19.547245], [3.403367, 4.804812, 20.142248], [4.758683, 7.041655, 20.801976], [3.393761, 1.189948, 0.338822], [4.756108, 3.442158, 0.993274], [3.397522, 5.685869, 1.621613], [4.756374, 7.960309, 2.229413], [3.397508, 2.075333, 2.89562], [4.758327, 4.294799, 3.571961], [3.397359, 6.627905, 4.137878], [4.756721, 0.652614, 4.743489], [4.717803, 3.358575, 15.27694], [3.380309, 5.627499, 14.659137], [4.752712, 7.961637, 14.10837], [3.387631, 2.040661, 13.403762], [4.772392, 4.311704, 12.777608], [3.408704, 6.565185, 12.173993], [4.757226, 0.668362, 11.528298], [3.393327, 2.912751, 10.858697], [4.764401, 5.226066, 10.250895], [3.40307, 7.46733, 9.591998], [4.759617, 1.567047, 8.954842], [3.398981, 3.848515, 8.349558], [4.754138, 6.110037, 7.683561], [3.393082, 0.172437, 6.995837], [4.75926, 2.530069, 6.457681], [3.39739, 4.703437, 5.830161], [6.116289, 7.714465, 16.393483], [7.49467, 1.625261, 17.087841], [6.116289, 3.933498, 17.530828], [7.464469, 6.166499, 18.208742], [6.116289, 0.280411, 18.943803], [7.479086, 2.555871, 19.547245], [6.116289, 4.798913, 20.139225], [7.473894, 7.041655, 20.801976], [6.116289, 1.19486, 0.35049], [7.47647, 3.442158, 0.993274], [6.116289, 5.68575, 1.617482], [7.476204, 7.960309, 2.229413], [6.116289, 2.073179, 2.903041], [7.474251, 4.294799, 3.571961], [6.116289, 6.62514, 4.13379], [7.475857, 0.652614, 4.743489], [7.514775, 3.358575, 15.27694], [6.116289, 5.563319, 15.018391], [7.479866, 7.961637, 14.10837], [6.116289, 2.03935, 13.44087], [7.460186, 4.311704, 12.777608], [6.116289, 6.57277, 12.196533], [7.475352, 0.668362, 11.528298], [6.116289, 2.920605, 10.890531], [7.468177, 5.226066, 10.250895], [6.116289, 7.484207, 9.573946], [7.472961, 1.567047, 8.954842], [6.116289, 3.846977, 8.362972], [7.47844, 6.110037, 7.683561], [6.116289, 0.172037, 7.009234], [7.473318, 2.530069, 6.457681], [6.116289, 4.703648, 5.836166]]}}, {"cell": "Σ9(221) tilt boundary with one Sc", "site": "in place of one Ir, 0.1 Å from site 6, with like sites only 2.70 Å apart, 12 neighbours at 2.68–2.82 Å and the next at 3.74", "energy_from_the_grain_eV": -0.353, "k_mesh": [4, 4, 2], "energy_eV": -1137260.6682679816, "stress_GPa": [[1.0447, -0.0, -0.0], [-0.0, -0.4945, -0.3949], [-0.0, -0.3949, -1.14]], "total_site_moment_bohr_magnetons": 0.0, "start_made_by": "relaxation in the learned potential PET-OMat", "start_angstrom": {"symbols": ["Ir", "Ir", "Ir", "Ir", "Ir", "Ir", "Ir", "Ir", "Ir", "Ir", "Sc", "Ir", "Ir", "Ir", "Ir", "Ir", "Ir", "Ir", "Ir", "Ir", "Ir", "Ir", "Ir", "Ir", "Ir", "Ir", "Ir", "Ir", "Ir", "Ir", "Ir", "Ir", "Ir", "Ir", "Ir", "Ir", "Ir", "Ir", "Ir", "Ir", "Ir", "Ir", "Ir", "Ir", "Ir", "Ir", "Ir", "Ir", "Ir", "Ir", "Ir", "Ir", "Ir", "Ir", "Ir", "Ir", "Ir", "Ir", "Ir", "Ir", "Ir", "Ir", "Ir", "Ir", "Ir", "Ir", "Ir", "Ir", "Ir", "Ir", "Ir", "Ir", "Ir", "Ir", "Ir", "Ir", "Ir", "Ir", "Ir", "Ir", "Ir", "Ir", "Ir", "Ir", "Ir", "Ir", "Ir", "Ir", "Ir", "Ir", "Ir", "Ir", "Ir", "Ir", "Ir", "Ir"], "cell": [[8.154992, 0.0, 0.0], [0.0, 8.154992, 0.0], [0.0, 0.0, 21.099792]], "positions": [[0.679628, 7.541871, 16.38698], [2.037831, 1.567179, 16.988646], [0.679628, 3.911857, 17.543466], [2.039737, 6.127709, 18.235486], [0.679628, 0.240116, 18.904395], [2.039452, 2.502047, 19.514434], [0.679628, 4.751186, 20.128082], [2.040599, 7.005579, 20.77937], [0.679628, 1.137292, 0.333936], [2.048283, 3.371724, 0.97084], [0.679628, 5.631423, 1.713244], [2.050936, 7.947013, 2.222834], [0.679628, 2.050206, 2.874955], [2.052733, 4.204266, 3.628322], [0.679628, 6.644249, 4.191286], [2.048048, 0.645702, 4.745748], [2.039076, 3.480512, 15.294542], [0.679628, 5.658039, 14.674389], [2.03865, 8.005638, 14.126582], [0.679628, 2.069831, 13.442549], [2.039049, 4.337057, 12.774049], [0.679628, 6.613796, 12.167341], [2.038524, 0.710751, 11.538103], [0.679628, 2.957819, 10.885648], [2.038356, 5.259111, 10.250591], [0.679628, 7.510459, 9.601719], [2.03917, 1.606783, 8.968891], [0.679628, 3.876329, 8.358558], [2.036335, 6.150146, 7.69812], [0.679628, 0.226028, 7.020457], [2.04249, 2.557934, 6.446511], [0.679628, 4.734274, 5.845353], [3.400812, 7.54291, 16.379824], [4.757124, 1.572249, 17.017464], [3.395823, 3.905282, 17.562764], [4.757124, 6.123497, 18.240072], [3.407713, 0.244232, 18.882875], [4.757124, 2.51734, 19.523023], [3.386144, 4.76388, 20.161526], [4.757124, 7.007941, 20.810292], [3.408388, 1.119885, 0.323189], [4.757124, 3.407511, 0.979914], [3.378215, 5.643216, 1.618467], [4.757124, 7.911743, 2.230051], [3.413473, 2.053341, 2.894329], [4.757124, 4.242193, 3.589383], [3.381804, 6.596797, 4.106917], [4.757124, 0.614827, 4.752034], [4.757124, 3.477204, 15.298494], [3.398284, 5.657475, 14.672802], [4.757124, 8.001612, 14.11943], [3.399023, 2.069526, 13.444258], [4.757124, 4.336456, 12.775137], [3.397309, 6.613047, 12.166153], [4.757124, 0.709098, 11.534589], [3.398001, 2.956356, 10.886483], [4.757124, 5.259484, 10.252391], [3.39764, 7.509897, 9.602473], [4.757124, 1.606283, 8.967424], [3.398799, 3.875103, 8.363298], [4.757124, 6.152133, 7.698108], [3.397748, 0.217809, 7.019877], [4.757124, 2.551037, 6.444513], [3.406534, 4.750665, 5.858438], [6.113435, 7.54291, 16.379824], [7.476416, 1.567179, 16.988646], [6.118424, 3.905282, 17.562764], [7.474511, 6.127709, 18.235486], [6.106534, 0.244232, 18.882875], [7.474795, 2.502047, 19.514434], [6.128103, 4.76388, 20.161526], [7.473649, 7.005579, 20.77937], [6.10586, 1.119885, 0.323189], [7.465964, 3.371724, 0.97084], [6.136032, 5.643216, 1.618467], [7.463311, 7.947013, 2.222834], [6.100774, 2.053341, 2.894329], [7.461514, 4.204266, 3.628322], [6.132443, 6.596797, 4.106917], [7.4662, 0.645702, 4.745748], [7.475171, 3.480512, 15.294542], [6.115963, 5.657475, 14.672802], [7.475597, 8.005638, 14.126582], [6.115224, 2.069526, 13.444258], [7.475198, 4.337057, 12.774049], [6.116938, 6.613047, 12.166153], [7.475723, 0.710751, 11.538103], [6.116246, 2.956356, 10.886483], [7.475892, 5.259111, 10.250591], [6.116607, 7.509897, 9.602473], [7.475078, 1.606783, 8.968891], [6.115448, 3.875103, 8.363298], [7.477912, 6.150146, 7.69812], [6.116499, 0.217809, 7.019877], [7.471757, 2.557934, 6.446511], [6.107713, 4.750665, 5.858438]]}, "relaxed_by_dft_angstrom": {"symbols": ["Ir", "Ir", "Ir", "Ir", "Ir", "Ir", "Ir", "Ir", "Ir", "Ir", "Sc", "Ir", "Ir", "Ir", "Ir", "Ir", "Ir", "Ir", "Ir", "Ir", "Ir", "Ir", "Ir", "Ir", "Ir", "Ir", "Ir", "Ir", "Ir", "Ir", "Ir", "Ir", "Ir", "Ir", "Ir", "Ir", "Ir", "Ir", "Ir", "Ir", "Ir", "Ir", "Ir", "Ir", "Ir", "Ir", "Ir", "Ir", "Ir", "Ir", "Ir", "Ir", "Ir", "Ir", "Ir", "Ir", "Ir", "Ir", "Ir", "Ir", "Ir", "Ir", "Ir", "Ir", "Ir", "Ir", "Ir", "Ir", "Ir", "Ir", "Ir", "Ir", "Ir", "Ir", "Ir", "Ir", "Ir", "Ir", "Ir", "Ir", "Ir", "Ir", "Ir", "Ir", "Ir", "Ir", "Ir", "Ir", "Ir", "Ir", "Ir", "Ir", "Ir", "Ir", "Ir", "Ir"], "cell": [[8.154992, 0.0, 0.0], [0.0, 8.154992, 0.0], [0.0, 0.0, 21.099792]], "positions": [[0.679628, 7.5371, 16.391223], [2.039577, 1.564479, 16.987066], [0.679628, 3.911539, 17.54166], [2.037993, 6.124507, 18.232464], [0.679628, 0.242411, 18.903554], [2.03858, 2.500344, 19.513263], [0.679628, 4.748785, 20.136805], [2.032493, 7.005544, 20.783233], [0.679628, 1.137414, 0.335511], [2.044936, 3.370702, 0.96991], [0.679628, 5.625972, 1.715372], [2.048206, 7.946501, 2.224153], [0.679628, 2.049153, 2.878773], [2.047835, 4.208124, 3.628878], [0.679628, 6.635682, 4.194829], [2.047346, 0.646435, 4.746183], [2.041202, 3.48211, 15.294084], [0.679628, 5.659494, 14.672211], [2.037665, 8.008577, 14.130002], [0.679628, 2.072479, 13.447262], [2.038384, 4.338162, 12.771815], [0.679628, 6.615015, 12.166725], [2.038245, 0.711323, 11.538458], [0.679628, 2.957385, 10.884389], [2.039465, 5.261618, 10.250768], [0.679628, 7.513361, 9.601585], [2.039184, 1.606405, 8.97092], [0.679628, 3.878794, 8.360476], [2.037033, 6.15309, 7.694577], [0.679628, 0.222808, 7.01253], [2.039979, 2.557971, 6.449489], [0.679628, 4.731474, 5.850104], [3.401149, 7.537016, 16.381235], [4.757124, 1.571098, 17.016497], [3.394272, 3.902521, 17.563829], [4.757124, 6.117908, 18.242579], [3.410224, 0.241502, 18.881703], [4.757124, 2.517526, 19.521412], [3.388183, 4.762751, 20.166407], [4.757124, 7.003547, 20.807139], [3.411581, 1.115938, 0.324542], [4.757124, 3.407808, 0.98188], [3.371765, 5.642059, 1.620614], [4.757124, 7.90769, 2.225377], [3.413561, 2.053172, 2.890251], [4.757124, 4.239654, 3.593202], [3.382845, 6.601194, 4.109843], [4.757124, 0.622122, 4.746168], [4.757124, 3.477565, 15.296445], [3.398498, 5.658869, 14.672097], [4.757124, 8.007284, 14.122714], [3.399236, 2.070593, 13.444086], [4.757124, 4.3365, 12.774534], [3.397399, 6.615285, 12.166003], [4.757124, 0.709891, 11.535197], [3.39826, 2.956657, 10.884073], [4.757124, 5.261333, 10.253309], [3.397893, 7.511407, 9.601843], [4.757124, 1.607577, 8.96533], [3.39856, 3.88135, 8.358848], [4.757124, 6.157024, 7.698024], [3.39919, 0.217082, 7.015497], [4.757124, 2.55237, 6.444006], [3.40639, 4.750093, 5.854536], [6.113099, 7.537016, 16.381235], [7.47467, 1.564479, 16.987066], [6.119975, 3.902521, 17.563829], [7.476255, 6.124507, 18.232464], [6.104023, 0.241502, 18.881703], [7.475668, 2.500344, 19.513263], [6.126064, 4.762751, 20.166407], [7.481754, 7.005544, 20.783233], [6.102666, 1.115938, 0.324542], [7.469312, 3.370702, 0.96991], [6.142482, 5.642059, 1.620614], [7.466041, 7.946501, 2.224153], [6.100686, 2.053172, 2.890251], [7.466412, 4.208124, 3.628878], [6.131402, 6.601194, 4.109843], [7.466902, 0.646435, 4.746183], [7.473046, 3.48211, 15.294084], [6.115749, 5.658869, 14.672097], [7.476582, 8.008577, 14.130002], [6.115011, 2.070593, 13.444086], [7.475863, 4.338162, 12.771815], [6.116849, 6.615285, 12.166003], [7.476003, 0.711323, 11.538458], [6.115988, 2.956657, 10.884073], [7.474782, 5.261618, 10.250768], [6.116354, 7.511407, 9.601843], [7.475063, 1.606405, 8.97092], [6.115687, 3.88135, 8.358848], [7.477214, 6.15309, 7.694577], [6.115057, 0.217082, 7.015497], [7.474268, 2.557971, 6.449489], [6.107857, 4.750093, 5.854536]]}}, {"cell": "Σ9(221) tilt boundary with one Sc", "site": "in place of one Ir, 0.2 Å from site 4, with like sites only 2.72 Å apart, 11 neighbours at 2.68–2.92 Å and the next at 3.61", "energy_from_the_grain_eV": -0.112, "k_mesh": [4, 4, 2], "energy_eV": -1137260.4285531999, "stress_GPa": [[0.6447, -0.0, -0.0], [-0.0, -1.2118, 0.0824], [-0.0, 0.0824, -0.9627]], "total_site_moment_bohr_magnetons": 0.0, "start_made_by": "relaxation in the learned potential PET-OMat", "start_angstrom": {"symbols": ["Ir", "Ir", "Ir", "Ir", "Ir", "Ir", "Ir", "Ir", "Ir", "Ir", "Ir", "Ir", "Ir", "Ir", "Ir", "Ir", "Ir", "Ir", "Ir", "Ir", "Ir", "Ir", "Ir", "Ir", "Ir", "Ir", "Ir", "Ir", "Sc", "Ir", "Ir", "Ir", "Ir", "Ir", "Ir", "Ir", "Ir", "Ir", "Ir", "Ir", "Ir", "Ir", "Ir", "Ir", "Ir", "Ir", "Ir", "Ir", "Ir", "Ir", "Ir", "Ir", "Ir", "Ir", "Ir", "Ir", "Ir", "Ir", "Ir", "Ir", "Ir", "Ir", "Ir", "Ir", "Ir", "Ir", "Ir", "Ir", "Ir", "Ir", "Ir", "Ir", "Ir", "Ir", "Ir", "Ir", "Ir", "Ir", "Ir", "Ir", "Ir", "Ir", "Ir", "Ir", "Ir", "Ir", "Ir", "Ir", "Ir", "Ir", "Ir", "Ir", "Ir", "Ir", "Ir", "Ir"], "cell": [[8.154992, 0.0, 0.0], [0.0, 8.154992, 0.0], [0.0, 0.0, 21.099792]], "positions": [[0.68094, 7.559401, 16.391875], [2.038793, 1.583755, 17.007768], [0.679959, 3.927458, 17.560105], [2.038793, 6.150135, 18.24576], [0.680043, 0.264426, 18.909592], [2.038793, 2.535514, 19.518611], [0.680052, 4.78743, 20.14931], [2.038793, 7.039955, 20.800498], [0.680691, 1.178558, 0.339734], [2.038793, 3.42925, 0.984601], [0.682569, 5.690514, 1.611558], [2.038793, 7.94912, 2.242722], [0.680214, 2.065112, 2.894366], [2.038793, 4.295154, 3.542702], [0.683016, 6.620097, 4.16678], [2.038793, 0.649761, 4.762173], [2.038793, 3.470475, 15.295259], [0.678324, 5.650473, 14.692613], [2.038793, 7.982467, 14.123452], [0.68139, 2.049562, 13.453631], [2.038793, 4.313686, 12.79857], [0.682527, 6.591463, 12.166713], [2.038793, 0.68452, 11.534773], [0.680684, 2.935223, 10.890982], [2.038793, 5.233159, 10.249965], [0.684814, 7.468775, 9.596359], [2.038793, 1.562976, 8.978508], [0.681966, 3.849352, 8.363296], [2.038793, 6.147693, 7.472969], [0.647901, 0.255123, 7.042268], [2.038793, 2.518255, 6.500448], [0.657525, 4.585, 5.773376], [3.396646, 7.559401, 16.391875], [4.757616, 1.581598, 17.006965], [3.397627, 3.927458, 17.560105], [4.756523, 6.149499, 18.244566], [3.397543, 0.264426, 18.909592], [4.756943, 2.535107, 19.519009], [3.397534, 4.78743, 20.14931], [4.757375, 7.038915, 20.798067], [3.396895, 1.178558, 0.339734], [4.756621, 3.427135, 0.98247], [3.395017, 5.690514, 1.611558], [4.755358, 7.948478, 2.233927], [3.397372, 2.065112, 2.894366], [4.7717, 4.3137, 3.521574], [3.39457, 6.620097, 4.16678], [4.757332, 0.658968, 4.744962], [4.760702, 3.468389, 15.296166], [3.399262, 5.650473, 14.692613], [4.756222, 7.983596, 14.132078], [3.396197, 2.049562, 13.453631], [4.754327, 4.325974, 12.782033], [3.395059, 6.591463, 12.166713], [4.762523, 0.689594, 11.554863], [3.396902, 2.935223, 10.890982], [4.742589, 5.240947, 10.243003], [3.392772, 7.468775, 9.596359], [4.770355, 1.561349, 8.995016], [3.39562, 3.849352, 8.363296], [4.756613, 6.094146, 7.704732], [3.429685, 0.255123, 7.042268], [4.791365, 2.514749, 6.493822], [3.420061, 4.585, 5.773376], [6.116289, 7.556848, 16.391811], [7.474963, 1.581598, 17.006965], [6.116289, 3.927637, 17.559813], [7.476055, 6.149499, 18.244566], [6.116289, 0.262904, 18.910177], [7.475635, 2.535107, 19.519009], [6.116289, 4.78741, 20.147857], [7.475203, 7.038915, 20.798067], [6.116289, 1.178032, 0.338484], [7.475957, 3.427135, 0.98247], [6.116289, 5.693345, 1.60971], [7.47722, 7.948478, 2.233927], [6.116289, 2.067757, 2.891513], [7.460878, 4.3137, 3.521574], [6.116289, 6.626093, 4.159425], [7.475246, 0.658968, 4.744962], [7.471876, 3.468389, 15.296166], [6.116289, 5.649147, 14.685766], [7.476356, 7.983596, 14.132078], [6.116289, 2.047101, 13.434582], [7.478252, 4.325974, 12.782033], [6.116289, 6.590908, 12.170686], [7.470055, 0.689594, 11.554863], [6.116289, 2.944924, 10.901177], [7.489989, 5.240947, 10.243003], [6.116289, 7.482391, 9.587045], [7.462223, 1.561349, 8.995016], [6.116289, 3.856853, 8.382531], [7.475965, 6.094146, 7.704732], [6.116289, 0.135203, 6.987081], [7.441213, 2.514749, 6.493822], [6.116289, 4.669886, 5.830114]]}, "relaxed_by_dft_angstrom": {"symbols": ["Ir", "Ir", "Ir", "Ir", "Ir", "Ir", "Ir", "Ir", "Ir", "Ir", "Ir", "Ir", "Ir", "Ir", "Ir", "Ir", "Ir", "Ir", "Ir", "Ir", "Ir", "Ir", "Ir", "Ir", "Ir", "Ir", "Ir", "Ir", "Sc", "Ir", "Ir", "Ir", "Ir", "Ir", "Ir", "Ir", "Ir", "Ir", "Ir", "Ir", "Ir", "Ir", "Ir", "Ir", "Ir", "Ir", "Ir", "Ir", "Ir", "Ir", "Ir", "Ir", "Ir", "Ir", "Ir", "Ir", "Ir", "Ir", "Ir", "Ir", "Ir", "Ir", "Ir", "Ir", "Ir", "Ir", "Ir", "Ir", "Ir", "Ir", "Ir", "Ir", "Ir", "Ir", "Ir", "Ir", "Ir", "Ir", "Ir", "Ir", "Ir", "Ir", "Ir", "Ir", "Ir", "Ir", "Ir", "Ir", "Ir", "Ir", "Ir", "Ir", "Ir", "Ir", "Ir", "Ir"], "cell": [[8.154992, 0.0, 0.0], [0.0, 8.154992, 0.0], [0.0, 0.0, 21.099792]], "positions": [[0.681118, 7.562058, 16.391856], [2.038793, 1.584793, 17.012138], [0.677767, 3.931564, 17.555997], [2.038793, 6.14716, 18.244375], [0.681221, 0.26119, 18.910648], [2.038793, 2.536243, 19.518874], [0.679844, 4.78478, 20.151657], [2.038793, 7.035806, 20.80125], [0.680712, 1.17634, 0.336708], [2.038793, 3.421765, 0.986754], [0.683342, 5.684463, 1.614124], [2.038793, 7.952232, 2.23851], [0.679788, 2.058994, 2.901464], [2.038793, 4.284526, 3.544408], [0.683446, 6.615976, 4.158596], [2.038793, 0.64155, 4.759733], [2.038793, 3.463364, 15.295027], [0.678248, 5.646773, 14.695958], [2.038793, 7.971201, 14.116717], [0.681844, 2.047984, 13.456097], [2.038793, 4.311482, 12.808346], [0.684872, 6.593518, 12.164113], [2.038793, 0.688702, 11.539353], [0.682338, 2.939, 10.886999], [2.038793, 5.235653, 10.247101], [0.687105, 7.468915, 9.588991], [2.038793, 1.562112, 8.980088], [0.684237, 3.851105, 8.359674], [2.038793, 6.158397, 7.47255], [0.657371, 0.266858, 7.042252], [2.038793, 2.521255, 6.491785], [0.667678, 4.59709, 5.776147], [3.396468, 7.562058, 16.391856], [4.756952, 1.581215, 17.010293], [3.399819, 3.931564, 17.555997], [4.754874, 6.147158, 18.243677], [3.396365, 0.26119, 18.910648], [4.756909, 2.535397, 19.518884], [3.397742, 4.78478, 20.151657], [4.757868, 7.034714, 20.800112], [3.396874, 1.17634, 0.336708], [4.755876, 3.421717, 0.985441], [3.394244, 5.684463, 1.614124], [4.756511, 7.951746, 2.23181], [3.397798, 2.058994, 2.901464], [4.770615, 4.308199, 3.526239], [3.39414, 6.615976, 4.158596], [4.759752, 0.646597, 4.753349], [4.76449, 3.463064, 15.294496], [3.399338, 5.646773, 14.695958], [4.754536, 7.980973, 14.132037], [3.395742, 2.047984, 13.456097], [4.752516, 4.327963, 12.781366], [3.392714, 6.593518, 12.164113], [4.764926, 0.69274, 11.558301], [3.395248, 2.939, 10.886999], [4.74357, 5.244611, 10.236998], [3.390481, 7.468915, 9.588991], [4.773527, 1.566047, 9.001322], [3.393349, 3.851105, 8.359674], [4.761953, 6.103211, 7.700265], [3.420215, 0.266858, 7.042252], [4.792987, 2.521789, 6.489583], [3.409908, 4.59709, 5.776147], [6.116289, 7.555687, 16.393382], [7.475626, 1.581215, 17.010293], [6.116289, 3.928316, 17.55867], [7.477704, 6.147158, 18.243677], [6.116289, 0.258909, 18.912216], [7.475669, 2.535397, 19.518884], [6.116289, 4.786131, 20.149766], [7.47471, 7.034714, 20.800112], [6.116289, 1.179675, 0.334349], [7.476702, 3.421717, 0.985441], [6.116289, 5.684544, 1.610102], [7.476067, 7.951746, 2.23181], [6.116289, 2.062852, 2.899052], [7.461963, 4.308199, 3.526239], [6.116289, 6.621378, 4.144131], [7.472826, 0.646597, 4.753349], [7.468088, 3.463064, 15.294496], [6.116289, 5.64844, 14.683251], [7.478043, 7.980973, 14.132037], [6.116289, 2.046995, 13.439166], [7.480062, 4.327963, 12.781366], [6.116289, 6.592553, 12.169965], [7.467652, 0.69274, 11.558301], [6.116289, 2.953443, 10.899686], [7.489008, 5.244611, 10.236998], [6.116289, 7.486671, 9.585804], [7.459051, 1.566047, 9.001322], [6.116289, 3.862958, 8.37624], [7.470626, 6.103211, 7.700265], [6.116289, 0.150585, 7.002622], [7.439591, 2.521789, 6.489583], [6.116289, 4.679661, 5.831854]]}}, {"cell": "clean Σ5(100) twist boundary", "k_mesh": [4, 4, 2], "energy_eV": -1194859.4701847893, "stress_GPa": [[1.1588, 0.0, -0.0], [0.0, 1.1588, -0.0], [-0.0, -0.0, -0.0754]], "total_site_moment_bohr_magnetons": 0.0, "start_made_by": "relaxation in the learned potential PET-OMat", "start_angstrom": {"symbols": ["Ir", "Ir", "Ir", "Ir", "Ir", "Ir", "Ir", "Ir", "Ir", "Ir", "Ir", "Ir", "Ir", "Ir", "Ir", "Ir", "Ir", "Ir", "Ir", "Ir", "Ir", "Ir", "Ir", "Ir", "Ir", "Ir", "Ir", "Ir", "Ir", "Ir", "Ir", "Ir", "Ir", "Ir", "Ir", "Ir", "Ir", "Ir", "Ir", "Ir", "Ir", "Ir", "Ir", "Ir", "Ir", "Ir", "Ir", "Ir", "Ir", "Ir", "Ir", "Ir", "Ir", "Ir", "Ir", "Ir", "Ir", "Ir", "Ir", "Ir", "Ir", "Ir", "Ir", "Ir", "Ir", "Ir", "Ir", "Ir", "Ir", "Ir", "Ir", "Ir", "Ir", "Ir", "Ir", "Ir", "Ir", "Ir", "Ir", "Ir", "Ir", "Ir", "Ir", "Ir", "Ir", "Ir", "Ir", "Ir", "Ir", "Ir", "Ir", "Ir", "Ir", "Ir", "Ir", "Ir", "Ir", "Ir", "Ir", "Ir"], "cell": [[8.154992, -2.718331, 0.0], [2.718331, 8.154992, 0.0], [0.0, 0.0, 19.742347]], "positions": [[7.869283, 2.595822, 15.988412], [2.447901, 2.577723, 15.988412], [2.449311, 5.312743, 15.67118], [10.605713, 5.329432, 15.988412], [7.902661, -0.125328, 15.988412], [9.24627, 3.935602, 17.812352], [3.807344, 3.971553, 17.812352], [6.508831, 1.234114, 17.812352], [1.090146, 1.235247, 17.849702], [9.263113, 1.236379, 17.812352], [10.581943, 5.308382, 0.010557], [7.881611, -0.101558, 0.010557], [7.890333, 2.572052, 0.010557], [2.471671, 2.598773, 0.010557], [2.449311, 5.312743, 0.010557], [1.090146, 1.235247, 1.913758], [9.263113, 1.236379, 1.951109], [9.24627, 3.935602, 1.951109], [3.807344, 3.971553, 1.951109], [6.508831, 1.234114, 1.951109], [2.447901, 2.577723, 3.775049], [2.449311, 5.312743, 4.09228], [5.169051, 2.611102, 3.775049], [7.902661, -0.125328, 3.775049], [7.869283, 2.595822, 3.775049], [8.715669, 2.313693, 13.646222], [2.73003, 3.424109, 13.646222], [10.323584, 4.483046, 13.646222], [7.056275, 0.1568, 13.646222], [1.090146, 1.235247, 13.963454], [2.449311, 5.312743, 11.784931], [4.635667, 3.695446, 11.822282], [6.784939, 2.062438, 11.822282], [8.987006, 0.408056, 11.822282], [8.417947, 4.211709, 11.822282], [7.087378, 0.163186, 9.88173], [1.090146, 1.235247, 9.88173], [8.684567, 2.307308, 9.88173], [2.736415, 3.393007, 9.88173], [10.317198, 4.514148, 9.88173], [8.987006, 0.408056, 7.941179], [2.981285, 1.493379, 7.941179], [2.449311, 5.312743, 7.978529], [4.635667, 3.695446, 7.941179], [6.784939, 2.062438, 7.941179], [2.73003, 3.424109, 6.117239], [10.323584, 4.483046, 6.117239], [7.056275, 0.1568, 6.117239], [1.090146, 1.235247, 5.800007], [8.715669, 2.313693, 6.117239], [2.432621, -0.122508, 15.988412], [7.884562, 5.296053, 15.988412], [5.167641, -0.123918, 15.67118], [5.169051, 2.611102, 15.988412], [5.184331, 5.311333, 15.988412], [3.809609, 1.217271, 17.812352], [6.525674, -1.465108, 17.812352], [3.7905, 6.670776, 17.812352], [6.526807, 3.953578, 17.849702], [6.544783, 6.673041, 17.812352], [5.145281, 2.590051, 0.010557], [5.163281, 5.335103, 0.010557], [2.453672, -0.146278, 0.010557], [7.908332, 5.317104, 0.010557], [5.167641, -0.123918, 0.010557], [6.526807, 3.953578, 1.913758], [6.544783, 6.673041, 1.951109], [3.809609, 1.217271, 1.951109], [6.525674, -1.465108, 1.951109], [3.7905, 6.670776, 1.951109], [7.884562, 5.296053, 3.775049], [5.167641, -0.123918, 4.09228], [10.605713, 5.329432, 3.775049], [5.184331, 5.311333, 3.775049], [2.432621, -0.122508, 3.775049], [3.279008, -0.404637, 13.646222], [8.166691, 6.14244, 13.646222], [4.886923, 1.764716, 13.646222], [4.337945, 5.593462, 13.646222], [6.526807, 3.953578, 13.963454], [5.167641, -0.123918, 11.784931], [7.353997, -1.741215, 11.822282], [4.066608, 7.499099, 11.822282], [6.268675, 5.844717, 11.822282], [2.981285, 1.493379, 11.822282], [4.369047, 5.599847, 9.88173], [6.526807, 3.953578, 9.88173], [3.247905, -0.411023, 9.88173], [8.173077, 6.111337, 9.88173], [4.880537, 1.795818, 9.88173], [6.268675, 5.844717, 7.941179], [8.417947, 4.211709, 7.941179], [5.167641, -0.123918, 7.978529], [7.353997, -1.741215, 7.941179], [4.066608, 7.499099, 7.941179], [8.166691, 6.14244, 6.117239], [4.886923, 1.764716, 6.117239], [4.337945, 5.593462, 6.117239], [6.526807, 3.953578, 5.800007], [3.279008, -0.404637, 6.117239]]}, "relaxed_by_dft_angstrom": {"symbols": ["Ir", "Ir", "Ir", "Ir", "Ir", "Ir", "Ir", "Ir", "Ir", "Ir", "Ir", "Ir", "Ir", "Ir", "Ir", "Ir", "Ir", "Ir", "Ir", "Ir", "Ir", "Ir", "Ir", "Ir", "Ir", "Ir", "Ir", "Ir", "Ir", "Ir", "Ir", "Ir", "Ir", "Ir", "Ir", "Ir", "Ir", "Ir", "Ir", "Ir", "Ir", "Ir", "Ir", "Ir", "Ir", "Ir", "Ir", "Ir", "Ir", "Ir", "Ir", "Ir", "Ir", "Ir", "Ir", "Ir", "Ir", "Ir", "Ir", "Ir", "Ir", "Ir", "Ir", "Ir", "Ir", "Ir", "Ir", "Ir", "Ir", "Ir", "Ir", "Ir", "Ir", "Ir", "Ir", "Ir", "Ir", "Ir", "Ir", "Ir", "Ir", "Ir", "Ir", "Ir", "Ir", "Ir", "Ir", "Ir", "Ir", "Ir", "Ir", "Ir", "Ir", "Ir", "Ir", "Ir", "Ir", "Ir", "Ir", "Ir"], "cell": [[8.154992, -2.718331, 0.0], [2.718331, 8.154992, 0.0], [0.0, 0.0, 19.742347]], "positions": [[7.865153, 2.603709, 15.983726], [2.440014, 2.573593, 15.983726], [2.449311, 5.312743, 15.682297], [10.6136, 5.333562, 15.983726], [7.906791, -0.133215, 15.983726], [9.245065, 3.939714, 17.816156], [3.808549, 3.967441, 17.816156], [6.512943, 1.235319, 17.816156], [1.090145, 1.235247, 17.852716], [9.259001, 1.235174, 17.816156], [10.582597, 5.306765, 0.010557], [7.879994, -0.102212, 0.010557], [7.89195, 2.572706, 0.010557], [2.471017, 2.60039, 0.010557], [2.449311, 5.312743, 0.010557], [1.090145, 1.235247, 1.910745], [9.259001, 1.235174, 1.947305], [9.245065, 3.939714, 1.947305], [3.808549, 3.967441, 1.947305], [6.512943, 1.235319, 1.947305], [2.440014, 2.573593, 3.779735], [2.449311, 5.312743, 4.081163], [5.176938, 2.615231, 3.779735], [7.906791, -0.133215, 3.779735], [7.865153, 2.603709, 3.779735], [8.723705, 2.317525, 13.650908], [2.726198, 3.432145, 13.650908], [10.327416, 4.47501, 13.650908], [7.04824, 0.152968, 13.650908], [1.090145, 1.235247, 13.952337], [2.449311, 5.312743, 11.781919], [4.632236, 3.692879, 11.818478], [6.787506, 2.059006, 11.818478], [8.984439, 0.411487, 11.818478], [8.421378, 4.214276, 11.818478], [7.088279, 0.161693, 9.88173], [1.090145, 1.235247, 9.88173], [8.683665, 2.308801, 9.88173], [2.734922, 3.392105, 9.88173], [10.318692, 4.51505, 9.88173], [8.984439, 0.411487, 7.944983], [2.984717, 1.495946, 7.944983], [2.449311, 5.312743, 7.981542], [4.632236, 3.692879, 7.944983], [6.787506, 2.059006, 7.944983], [2.726198, 3.432145, 6.112553], [10.327416, 4.47501, 6.112553], [7.04824, 0.152968, 6.112553], [1.090145, 1.235247, 5.811124], [8.723705, 2.317525, 6.112553], [2.428492, -0.114621, 15.983726], [7.876675, 5.291924, 15.983726], [5.167641, -0.123918, 15.682297], [5.176938, 2.615231, 15.983726], [5.188461, 5.303446, 15.983726], [3.808404, 1.221383, 17.816156], [6.526879, -1.46922, 17.816156], [3.794613, 6.671981, 17.816156], [6.526807, 3.953578, 17.852716], [6.540671, 6.671836, 17.816156], [5.145935, 2.588434, 0.010557], [5.161664, 5.334449, 0.010557], [2.455289, -0.145625, 0.010557], [7.907679, 5.318721, 0.010557], [5.167641, -0.123918, 0.010557], [6.526807, 3.953578, 1.910745], [6.540671, 6.671836, 1.947305], [3.808404, 1.221383, 1.947305], [6.526879, -1.46922, 1.947305], [3.794613, 6.671981, 1.947305], [7.876675, 5.291924, 3.779735], [5.167641, -0.123918, 4.081163], [10.6136, 5.333562, 3.779735], [5.188461, 5.303446, 3.779735], [2.428492, -0.114621, 3.779735], [3.287043, -0.400805, 13.650908], [8.162859, 6.150475, 13.650908], [4.890755, 1.75668, 13.650908], [4.329909, 5.58963, 13.650908], [6.526807, 3.953578, 13.952337], [5.167641, -0.123918, 11.781919], [7.350566, -1.743783, 11.818478], [4.069175, 7.495668, 11.818478], [6.266108, 5.848149, 11.818478], [2.984717, 1.495946, 11.818478], [4.369949, 5.598354, 9.88173], [6.526807, 3.953578, 9.88173], [3.247004, -0.40953, 9.88173], [8.171584, 6.110436, 9.88173], [4.88203, 1.796719, 9.88173], [6.266108, 5.848149, 7.944983], [8.421378, 4.214276, 7.944983], [5.167641, -0.123918, 7.981542], [7.350566, -1.743783, 7.944983], [4.069175, 7.495668, 7.944983], [8.162859, 6.150475, 6.112553], [4.890755, 1.75668, 6.112553], [4.329909, 5.58963, 6.112553], [6.526807, 3.953578, 5.811124], [3.287043, -0.400805, 6.112553]]}}, {"cell": "Σ5(100) twist boundary with one Sc", "site": "in place of one Ir, 0.0 Å from site 2, 12 neighbours at 2.79–2.85 Å and the next at 3.80", "energy_from_the_grain_eV": -0.69, "k_mesh": [4, 4, 2], "energy_eV": -1185054.4422191754, "stress_GPa": [[0.2742, 0.0, 0.0], [0.0, 0.2742, -0.0], [0.0, -0.0, -0.9835]], "total_site_moment_bohr_magnetons": 0.0, "start_made_by": "relaxation in the learned potential PET-OMat", "start_angstrom": {"symbols": ["Ir", "Ir", "Ir", "Ir", "Ir", "Ir", "Ir", "Ir", "Ir", "Ir", "Ir", "Ir", "Ir", "Ir", "Ir", "Ir", "Ir", "Ir", "Ir", "Ir", "Ir", "Ir", "Ir", "Ir", "Ir", "Ir", "Ir", "Ir", "Ir", "Ir", "Ir", "Ir", "Ir", "Ir", "Ir", "Ir", "Ir", "Ir", "Ir", "Ir", "Ir", "Ir", "Ir", "Ir", "Ir", "Ir", "Ir", "Ir", "Sc", "Ir", "Ir", "Ir", "Ir", "Ir", "Ir", "Ir", "Ir", "Ir", "Ir", "Ir", "Ir", "Ir", "Ir", "Ir", "Ir", "Ir", "Ir", "Ir", "Ir", "Ir", "Ir", "Ir", "Ir", "Ir", "Ir", "Ir", "Ir", "Ir", "Ir", "Ir", "Ir", "Ir", "Ir", "Ir", "Ir", "Ir", "Ir", "Ir", "Ir", "Ir", "Ir", "Ir", "Ir", "Ir", "Ir", "Ir", "Ir", "Ir", "Ir", "Ir"], "cell": [[8.154992, -2.718331, 0.0], [2.718331, 8.154992, 0.0], [0.0, 0.0, 19.742347]], "positions": [[7.867031, 2.608177, 15.987937], [2.441161, 2.575305, 15.986751], [2.450028, 5.316212, 15.687839], [10.613887, 5.338788, 15.986751], [7.909266, -0.129317, 15.986751], [9.245666, 3.945662, 17.818013], [3.809383, 3.96843, 17.818013], [6.51614, 1.238904, 17.818013], [1.090862, 1.238716, 17.854484], [9.260462, 1.238366, 17.817276], [10.583533, 5.312128, 0.012566], [7.882606, -0.098962, 0.012566], [7.897388, 2.579796, 0.007465], [2.471516, 2.601964, 0.012566], [2.450028, 5.316212, 0.005815], [1.090862, 1.238716, 1.927575], [9.258829, 1.240288, 1.948859], [9.227787, 3.92799, 1.92687], [3.827262, 3.986102, 1.92687], [6.498468, 1.256783, 1.92687], [2.442644, 2.595976, 3.756866], [2.450028, 5.316212, 4.092687], [5.174231, 2.6203, 3.78089], [7.888594, -0.127834, 3.756866], [7.864269, 2.603753, 3.78089], [8.72286, 2.317946, 13.658684], [2.727073, 3.437724, 13.658643], [10.327975, 4.476368, 13.658643], [7.046847, 0.156594, 13.658643], [1.090862, 1.238716, 13.955099], [2.450028, 5.316212, 11.792068], [4.631294, 3.69946, 11.82938], [6.785111, 2.060815, 11.82938], [8.985758, 0.41546, 11.827538], [8.423754, 4.214632, 11.82938], [7.095636, 0.165347, 9.891841], [1.090862, 1.238716, 9.887148], [8.683374, 2.332132, 9.907262], [2.735824, 3.388933, 9.891841], [10.319224, 4.525159, 9.891841], [8.985684, 0.415107, 7.963319], [2.985586, 1.498887, 7.963319], [2.450028, 5.316212, 7.994027], [4.630663, 3.701773, 7.958622], [6.782799, 2.060184, 7.958622], [2.753813, 3.462026, 6.116087], [10.301234, 4.452066, 6.116087], [7.022545, 0.183335, 6.116087], [1.090862, 1.238716, 5.838005], [8.710402, 2.284827, 6.117777], [2.427452, -0.111582, 15.986751], [7.876392, 5.296553, 15.987937], [5.168358, -0.12045, 15.687839], [5.178654, 2.617538, 15.987937], [5.188017, 5.305916, 15.987937], [3.808844, 1.224108, 17.817276], [6.527873, -1.465008, 17.817276], [3.794586, 6.675726, 17.817276], [6.527524, 3.957046, 17.848892], [6.538908, 6.675188, 17.818013], [5.150273, 2.587182, 0.007465], [5.15766, 5.334296, 0.007465], [2.454111, -0.141938, 0.012566], [7.904774, 5.326911, 0.007465], [5.168358, -0.12045, 0.005815], [6.527524, 3.957046, 1.911894], [6.55658, 6.657309, 1.92687], [3.810766, 1.225741, 1.948859], [6.52595, -1.46664, 1.948859], [3.796218, 6.673804, 1.948859], [7.880816, 5.293791, 3.78089], [5.168358, -0.12045, 4.092687], [10.612404, 5.318116, 3.756866], [5.190779, 5.310339, 3.78089], [2.448124, -0.113065, 3.756866], [3.289871, -0.397494, 13.658643], [8.166623, 6.152381, 13.658684], [4.888425, 1.76171, 13.658684], [4.332188, 5.596146, 13.658684], [6.527524, 3.957046, 13.962411], [5.168358, -0.12045, 11.792068], [7.350779, -1.739713, 11.827538], [4.06929, 7.498632, 11.827538], [6.269937, 5.853276, 11.82938], [2.985939, 1.498813, 11.827538], [4.371674, 5.58196, 9.907262], [6.527524, 3.957046, 9.900218], [3.241081, -0.406247, 9.891841], [8.152439, 6.112897, 9.907262], [4.902609, 1.801195, 9.907262], [6.272249, 5.853907, 7.958622], [8.424385, 4.21232, 7.958622], [5.168358, -0.12045, 7.994027], [7.351132, -1.739786, 7.963319], [4.069364, 7.498985, 7.963319], [8.199743, 6.139924, 6.117777], [4.855305, 1.774168, 6.117777], [4.344645, 5.629266, 6.117777], [6.527524, 3.957046, 5.814328], [3.314173, -0.424234, 6.116087]]}, "relaxed_by_dft_angstrom": {"symbols": ["Ir", "Ir", "Ir", "Ir", "Ir", "Ir", "Ir", "Ir", "Ir", "Ir", "Ir", "Ir", "Ir", "Ir", "Ir", "Ir", "Ir", "Ir", "Ir", "Ir", "Ir", "Ir", "Ir", "Ir", "Ir", "Ir", "Ir", "Ir", "Ir", "Ir", "Ir", "Ir", "Ir", "Ir", "Ir", "Ir", "Ir", "Ir", "Ir", "Ir", "Ir", "Ir", "Ir", "Ir", "Ir", "Ir", "Ir", "Ir", "Sc", "Ir", "Ir", "Ir", "Ir", "Ir", "Ir", "Ir", "Ir", "Ir", "Ir", "Ir", "Ir", "Ir", "Ir", "Ir", "Ir", "Ir", "Ir", "Ir", "Ir", "Ir", "Ir", "Ir", "Ir", "Ir", "Ir", "Ir", "Ir", "Ir", "Ir", "Ir", "Ir", "Ir", "Ir", "Ir", "Ir", "Ir", "Ir", "Ir", "Ir", "Ir", "Ir", "Ir", "Ir", "Ir", "Ir", "Ir", "Ir", "Ir", "Ir", "Ir"], "cell": [[8.154992, -2.718331, 0.0], [2.718331, 8.154992, 0.0], [0.0, 0.0, 19.742347]], "positions": [[7.869295, 2.608176, 15.990178], [2.442555, 2.575112, 15.985879], [2.450028, 5.316212, 15.686952], [10.612493, 5.33898, 15.985879], [7.909458, -0.127923, 15.985879], [9.246658, 3.946149, 17.818409], [3.80839, 3.967944, 17.818409], [6.516627, 1.237912, 17.818409], [1.090862, 1.238716, 17.854045], [9.260528, 1.238122, 17.817981], [10.583468, 5.312497, 0.013073], [7.882975, -0.098898, 0.013073], [7.895197, 2.578305, 0.008475], [2.471579, 2.601595, 0.013073], [2.450028, 5.316212, 0.009018], [1.090862, 1.238716, 1.931449], [9.261497, 1.24378, 1.950703], [9.229444, 3.932024, 1.92982], [3.825604, 3.982068, 1.92982], [6.502502, 1.255126, 1.92982], [2.44426, 2.593883, 3.75736], [2.450028, 5.316212, 4.090083], [5.177053, 2.61853, 3.784277], [7.890687, -0.126218, 3.75736], [7.86604, 2.606575, 3.784277], [8.722393, 2.320404, 13.658584], [2.726735, 3.437641, 13.656424], [10.328313, 4.476451, 13.656424], [7.046929, 0.156257, 13.656424], [1.090862, 1.238716, 13.956649], [2.450028, 5.316212, 11.789441], [4.632922, 3.696502, 11.829124], [6.788068, 2.062444, 11.829124], [8.98524, 0.41603, 11.825476], [8.422126, 4.217591, 11.829124], [7.093821, 0.167371, 9.890541], [1.090862, 1.238716, 9.891827], [8.684108, 2.333851, 9.905147], [2.737849, 3.39075, 9.890541], [10.317199, 4.523343, 9.890541], [8.990896, 0.411274, 7.96206], [2.981752, 1.493674, 7.96206], [2.450028, 5.316212, 7.987083], [4.626704, 3.705869, 7.953835], [6.778701, 2.056227, 7.953835], [2.7506, 3.46023, 6.111653], [10.304448, 4.453862, 6.111653], [7.02434, 0.180122, 6.111653], [1.090862, 1.238716, 5.8496], [8.704772, 2.276774, 6.120615], [2.427259, -0.112977, 15.985879], [7.876394, 5.298817, 15.990178], [5.168358, -0.12045, 15.686952], [5.178654, 2.615275, 15.990178], [5.185753, 5.305916, 15.990178], [3.8086, 1.224042, 17.817981], [6.528117, -1.464942, 17.817981], [3.79452, 6.67597, 17.817981], [6.527524, 3.957046, 17.848915], [6.538421, 6.67618, 17.818409], [5.148783, 2.589373, 0.008475], [5.159851, 5.335787, 0.008475], [2.453742, -0.142001, 0.013073], [7.906265, 5.324719, 0.008475], [5.168358, -0.12045, 0.009018], [6.527524, 3.957046, 1.910895], [6.552546, 6.658966, 1.92982], [3.814258, 1.223073, 1.950703], [6.522459, -1.463973, 1.950703], [3.793551, 6.670312, 1.950703], [7.877995, 5.295562, 3.784277], [5.168358, -0.12045, 4.090083], [10.610788, 5.320209, 3.75736], [5.189008, 5.307517, 3.784277], [2.44603, -0.114682, 3.75736], [3.289788, -0.397157, 13.656424], [8.164167, 6.151915, 13.658584], [4.890881, 1.762177, 13.658584], [4.332655, 5.593689, 13.658584], [6.527524, 3.957046, 13.966392], [5.168358, -0.12045, 11.789441], [7.350209, -1.74023, 11.825476], [4.069808, 7.498062, 11.825476], [6.266979, 5.851648, 11.829124], [2.986508, 1.49933, 11.825476], [4.37094, 5.580241, 9.905147], [6.527524, 3.957046, 9.899018], [3.242896, -0.408271, 9.890541], [8.150719, 6.11363, 9.905147], [4.904329, 1.800462, 9.905147], [6.276346, 5.857866, 7.953835], [8.428343, 4.208224, 7.953835], [5.168358, -0.12045, 7.987083], [7.354965, -1.734573, 7.96206], [4.064152, 7.502818, 7.96206], [8.207796, 6.134294, 6.120615], [4.847252, 1.779798, 6.120615], [4.350276, 5.637318, 6.120615], [6.527524, 3.957046, 5.823104], [3.312377, -0.421022, 6.111653]]}}, {"cell": "Σ5(100) twist boundary with one Sc", "site": "in place of one Ir, 0.1 Å from site 3, with like sites only 2.70 Å apart, 12 neighbours at 2.68–2.84 Å and the next at 3.75", "energy_from_the_grain_eV": -0.25, "k_mesh": [4, 4, 2], "energy_eV": -1185054.0056025619, "stress_GPa": [[0.1725, -0.057, -0.2185], [-0.057, 0.4058, -0.3223], [-0.2185, -0.3223, -0.691]], "total_site_moment_bohr_magnetons": 0.0, "start_made_by": "relaxation in the learned potential PET-OMat", "start_angstrom": {"symbols": ["Ir", "Ir", "Ir", "Ir", "Ir", "Ir", "Ir", "Ir", "Ir", "Ir", "Ir", "Ir", "Ir", "Ir", "Ir", "Ir", "Ir", "Ir", "Ir", "Ir", "Ir", "Ir", "Ir", "Ir", "Ir", "Ir", "Ir", "Ir", "Ir", "Ir", "Ir", "Ir", "Sc", "Ir", "Ir", "Ir", "Ir", "Ir", "Ir", "Ir", "Ir", "Ir", "Ir", "Ir", "Ir", "Ir", "Ir", "Ir", "Ir", "Ir", "Ir", "Ir", "Ir", "Ir", "Ir", "Ir", "Ir", "Ir", "Ir", "Ir", "Ir", "Ir", "Ir", "Ir", "Ir", "Ir", "Ir", "Ir", "Ir", "Ir", "Ir", "Ir", "Ir", "Ir", "Ir", "Ir", "Ir", "Ir", "Ir", "Ir", "Ir", "Ir", "Ir", "Ir", "Ir", "Ir", "Ir", "Ir", "Ir", "Ir", "Ir", "Ir", "Ir", "Ir", "Ir", "Ir", "Ir", "Ir", "Ir", "Ir"], "cell": [[8.154992, -2.718331, 0.0], [2.718331, 8.154992, 0.0], [0.0, 0.0, 19.742347]], "positions": [[7.866276, 2.624208, 15.990319], [2.451485, 2.586791, 15.993349], [2.47556, 5.331723, 15.728962], [10.621903, 5.356143, 15.988359], [7.92259, -0.105748, 16.002882], [9.25364, 3.955991, 17.822266], [3.818286, 3.981012, 17.824513], [6.521262, 1.252493, 17.824655], [1.101234, 1.2514, 17.861659], [9.269693, 1.253376, 17.823637], [10.592413, 5.320538, 0.018407], [7.887402, -0.088159, 0.017647], [7.899641, 2.586914, 0.015558], [2.480438, 2.614512, 0.0173], [2.458294, 5.327382, 0.017948], [1.096152, 1.24816, 1.915079], [9.265953, 1.247774, 1.951815], [9.251956, 3.950303, 1.950746], [3.816259, 3.978953, 1.952002], [6.521073, 1.247385, 1.953349], [2.447528, 2.58464, 3.778105], [2.451394, 5.323656, 4.081364], [5.183516, 2.626355, 3.785201], [7.916294, -0.121967, 3.785484], [7.871547, 2.615323, 3.782091], [8.749405, 2.317633, 13.683572], [2.712678, 3.432773, 13.652951], [10.329759, 4.484921, 13.658109], [7.038569, 0.09424, 13.673771], [1.100033, 1.239614, 13.960795], [2.398532, 5.319994, 11.783993], [4.594446, 3.6935, 11.826608], [6.763702, 2.067897, 11.866237], [8.975699, 0.398144, 11.832371], [8.444866, 4.211977, 11.821441], [7.087087, 0.142231, 9.864039], [1.084876, 1.229013, 9.88054], [8.688595, 2.300299, 9.855613], [2.729019, 3.383174, 9.88645], [10.310661, 4.509346, 9.877119], [8.975894, 0.40339, 7.942646], [2.956762, 1.488619, 7.926019], [2.460046, 5.305714, 7.970924], [4.630638, 3.683414, 7.944917], [6.783203, 2.049535, 7.958355], [2.723338, 3.429532, 6.110877], [10.32459, 4.476809, 6.111764], [7.042566, 0.147869, 6.112755], [1.097627, 1.236655, 5.814608], [8.720513, 2.314336, 6.112494], [2.438776, -0.098466, 15.990792], [7.888989, 5.313796, 15.998681], [5.177907, -0.111889, 15.695814], [5.192549, 2.633474, 15.990914], [5.193455, 5.326879, 15.998602], [3.81834, 1.235414, 17.824201], [6.538106, -1.453271, 17.825992], [3.801523, 6.689243, 17.822616], [6.535595, 3.977531, 17.863926], [6.550622, 6.690636, 17.82539], [5.155232, 2.603388, 0.016597], [5.168132, 5.34963, 0.019205], [2.461995, -0.132173, 0.01711], [7.917294, 5.334623, 0.018409], [5.176473, -0.108875, 0.018889], [6.534034, 3.965394, 1.914204], [6.547788, 6.685051, 1.952093], [3.816652, 1.233956, 1.951401], [6.533765, -1.457165, 1.95384], [3.801715, 6.683846, 1.952401], [7.883003, 5.300811, 3.779443], [5.171794, -0.114146, 4.080261], [10.620606, 5.344503, 3.783808], [5.194808, 5.314713, 3.783366], [2.435376, -0.102754, 3.778502], [3.272964, -0.433496, 13.647923], [8.144374, 6.128302, 13.643084], [4.835075, 1.722965, 13.693013], [4.307393, 5.579992, 13.657651], [6.511341, 3.986474, 13.979672], [5.146249, -0.146964, 11.783082], [7.357254, -1.712904, 11.822715], [4.063173, 7.488175, 11.816195], [6.248077, 5.781432, 11.826852], [3.019657, 1.476413, 11.823214], [4.361542, 5.587797, 9.8852], [6.515651, 3.958622, 9.858866], [3.241217, -0.420686, 9.882323], [8.166302, 6.103295, 9.886705], [4.863628, 1.779613, 9.866745], [6.262028, 5.85865, 7.939027], [8.411697, 4.206908, 7.942318], [5.16257, -0.127648, 7.981349], [7.349418, -1.767644, 7.930301], [4.067545, 7.48494, 7.944001], [8.159661, 6.147545, 6.111056], [4.885567, 1.752153, 6.112638], [4.322515, 5.58431, 6.113191], [6.521533, 3.953578, 5.812157], [3.286619, -0.414365, 6.108145]]}, "relaxed_by_dft_angstrom": {"symbols": ["Ir", "Ir", "Ir", "Ir", "Ir", "Ir", "Ir", "Ir", "Ir", "Ir", "Ir", "Ir", "Ir", "Ir", "Ir", "Ir", "Ir", "Ir", "Ir", "Ir", "Ir", "Ir", "Ir", "Ir", "Ir", "Ir", "Ir", "Ir", "Ir", "Ir", "Ir", "Ir", "Sc", "Ir", "Ir", "Ir", "Ir", "Ir", "Ir", "Ir", "Ir", "Ir", "Ir", "Ir", "Ir", "Ir", "Ir", "Ir", "Ir", "Ir", "Ir", "Ir", "Ir", "Ir", "Ir", "Ir", "Ir", "Ir", "Ir", "Ir", "Ir", "Ir", "Ir", "Ir", "Ir", "Ir", "Ir", "Ir", "Ir", "Ir", "Ir", "Ir", "Ir", "Ir", "Ir", "Ir", "Ir", "Ir", "Ir", "Ir", "Ir", "Ir", "Ir", "Ir", "Ir", "Ir", "Ir", "Ir", "Ir", "Ir", "Ir", "Ir", "Ir", "Ir", "Ir", "Ir", "Ir", "Ir", "Ir", "Ir"], "cell": [[8.154992, -2.718331, 0.0], [2.718331, 8.154992, 0.0], [0.0, 0.0, 19.742347]], "positions": [[7.874178, 2.628581, 15.993851], [2.458835, 2.587969, 15.989787], [2.481423, 5.337704, 15.722644], [10.623115, 5.357348, 15.985862], [7.925966, -0.096278, 16.002786], [9.256161, 3.959364, 17.820967], [3.82002, 3.985369, 17.822426], [6.522936, 1.255962, 17.824792], [1.104806, 1.253679, 17.857811], [9.273897, 1.254516, 17.821733], [10.595829, 5.322516, 0.017092], [7.891617, -0.085457, 0.015788], [7.901244, 2.589206, 0.014489], [2.482475, 2.61695, 0.015929], [2.458945, 5.329442, 0.016679], [1.098465, 1.250619, 1.914824], [9.268463, 1.25065, 1.954026], [9.254573, 3.953412, 1.950474], [3.818101, 3.980547, 1.952627], [6.523248, 1.250431, 1.951858], [2.450762, 2.588297, 3.776839], [2.453412, 5.326694, 4.077218], [5.185166, 2.626883, 3.785636], [7.915205, -0.117399, 3.785317], [7.87295, 2.618587, 3.782034], [8.752482, 2.316633, 13.691116], [2.70962, 3.425015, 13.647475], [10.324676, 4.482294, 13.655017], [7.035349, 0.083124, 13.679721], [1.09072, 1.233832, 13.955567], [2.393928, 5.318874, 11.783958], [4.600952, 3.685352, 11.829239], [6.76347, 2.065413, 11.89393], [8.975141, 0.401521, 11.834043], [8.435639, 4.204126, 11.819568], [7.079183, 0.148955, 9.868608], [1.083112, 1.228259, 9.878903], [8.678828, 2.296579, 9.857206], [2.729164, 3.380168, 9.883833], [10.305492, 4.510898, 9.877016], [8.972876, 0.401767, 7.944607], [2.954461, 1.490831, 7.926772], [2.46183, 5.301651, 7.969129], [4.628613, 3.681644, 7.944325], [6.782304, 2.048934, 7.956398], [2.72145, 3.425077, 6.111523], [10.322422, 4.478021, 6.111708], [7.04369, 0.143316, 6.114334], [1.096159, 1.231186, 5.811897], [8.719972, 2.311806, 6.114555], [2.43928, -0.097762, 15.986518], [7.891856, 5.316294, 15.997923], [5.177952, -0.111866, 15.705211], [5.196695, 2.638649, 15.993126], [5.197992, 5.330284, 15.997119], [3.82119, 1.234317, 17.820086], [6.542447, -1.448769, 17.824172], [3.803121, 6.692188, 17.82079], [6.541626, 3.9802, 17.863965], [6.554599, 6.692655, 17.823664], [5.155232, 2.605648, 0.013325], [5.169506, 5.351576, 0.01763], [2.464705, -0.130345, 0.015797], [7.920668, 5.338007, 0.018427], [5.179144, -0.106283, 0.017643], [6.535593, 3.968844, 1.914164], [6.549743, 6.687469, 1.950789], [3.819758, 1.236565, 1.951197], [6.536244, -1.454702, 1.952667], [3.80253, 6.68596, 1.950438], [7.884088, 5.303799, 3.77866], [5.173017, -0.113653, 4.082788], [10.622664, 5.345541, 3.78354], [5.194644, 5.319191, 3.78295], [2.438, -0.100087, 3.776848], [3.265925, -0.438358, 13.645919], [8.146513, 6.123794, 13.642603], [4.822993, 1.716816, 13.704415], [4.301709, 5.577583, 13.655645], [6.499682, 3.989062, 13.970923], [5.149594, -0.145915, 11.787688], [7.356173, -1.711132, 11.819014], [4.059237, 7.484245, 11.814886], [6.248938, 5.777652, 11.826943], [3.017087, 1.470601, 11.820016], [4.358173, 5.585213, 9.888051], [6.514734, 3.942716, 9.864604], [3.239202, -0.427224, 9.880085], [8.163824, 6.098197, 9.884873], [4.869701, 1.775229, 9.871285], [6.261398, 5.858862, 7.936216], [8.407851, 4.205386, 7.940382], [5.158616, -0.126578, 7.979847], [7.344696, -1.771861, 7.932357], [4.06487, 7.483355, 7.948251], [8.160476, 6.146046, 6.111885], [4.882241, 1.750723, 6.111658], [4.321819, 5.585827, 6.113574], [6.520909, 3.952682, 5.82142], [3.280492, -0.416116, 6.109635]]}}], "run_times": ["r²SCAN equation of state in the DFT code (1 atoms): 7 s on 16 vCPUs (AMD EPYC).", "vibrations with the learned potential PET-OMat (108 atoms): 88 s on 16 vCPUs (AMD EPYC).", "search for sites, and vibrations, with the learned potential PET-OMat, 4 runs (88 to 108 atoms): 129 to 256 s each on 16 vCPUs (AMD EPYC).", "r²SCAN relaxation, 13 runs (88 to 108 atoms): 32 to 607 s each on 16 vCPUs (AMD EPYC, Intel Xeon).", "search for the boundary's structure with the learned potential PET-OMat, 3 runs (88 to 100 atoms): 63 to 69 s each on 16 vCPUs (AMD EPYC)."]}